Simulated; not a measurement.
{"series": "the Ga vacancy in a stack of Al₀.₅Ga₀.₅N on GaN(0001), by its depth at interface 2, the N face, (000-1), of GaN against Al₀.₅Ga₀.₅N", "what_changes": "its depth, and with it the local bonds and strain, and the potential of any built-in field, which in a glass is an accident of this small cell", "about": "These values are gathered from the members' own records, and the series may have further members that aren't given here. A pair of members is compared in the methods that have both. The methods disagree on it if two put it in opposite orders, each by more than any stated margin, and it's otherwise too close to tell if one is within that margin. Signs are counted likewise. A percentage is null where the mean size is within the margin. Agreement between methods doesn't show that they're right.", "quantities": [{"quantity": "the level +4/+3, in eV over the valence edge of GaN", "methods_and_checks": ["Plane-wave PAW DFT, with waves that fade out about a cutoff of 510 eV and end at 561, the one k-point (¼, ¼, ¼) and 0.01 eV of Gaussian smearing. The meta-GGA r²SCAN and the screened hybrid HSE06 each relaxed all the atoms, at a fixed lattice. Each cell is a periodic stack of 200 to 350 atoms or so, and a charge's images are corrected for in a model of layered dielectrics. Each charge has the lowest form that a search found near that site with the charge kept at the defect. Where a level lies outside the stack's gap, one of its charges is only metastable, and may lie several eV over a form that gives its carrier to the bands. A layer's band edges are calculated apart, in the same functional on a k-mesh, and lined up by the potential at its inner atoms. They are the bulk material's, and lack a thin layer's confinement, though a monolayer's are those of the lone sheet. A crystal's have r²SCAN's shift from spin–orbit coupling, which nothing else has, and a glass's lie in the tails of its bands. Against 10 measured levels of dangling bonds at Si and SiC under SiO₂, HSE06 was 0.58 eV off on average (28% of the gap). That failed our check, as it did no better between like cases than predicting no change. On Si its +1/0 levels were on average 0.31 eV too low (28%), and its 0/−1 levels 0.13 eV too high (12%). On SiC those of a C adatom over a second-layer C, which may not be the measured centre, were 2.01 eV too high (62%). Against 46 measured levels of main-group defects in bulk crystals, placed in the middle of such stacks' channels, HSE06 gave a value for 43, and was 0.13 eV off on average (7% of the gap). That missed our marks, but beat predicting no change between like cases. Against 24 measured levels of transition metals placed likewise, HSE06 was 0.18 eV off on average (13% of the gap). That passed our check. Against 7 measured valence offsets of heterojunctions, HSE06 was 0.12 eV off on average (23% of their size). That missed our marks, but beat predicting no change between like cases. HSE06's isotropic hyperfine couplings were a median of 22% from 9 measured ones. That missed our marks, but beat predicting no change between like cases."], "members": [{"member": "6.0 Å into the Al₀.₅Ga₀.₅N from interface 2, the N face, (000-1), of GaN against Al₀.₅Ga₀.₅N (at Ga250, which was bonded to four N)", "note": "In HSE06's charge +4, +3 and +2 a neighbouring N has moved into the vacant site and left its own, which makes another defect. So a level between such a charge and another joins two different defects. In charge +4 and +3 the atoms ended in different forms in HSE06 and r²SCAN, so part of their difference is one of structure. A cell of twice the area moves HSE06's energy of charge +4 by +0.17 eV, so the values aren't converged to better than that.", "HSE06": -0.16, "HISS": 0.26, "TASK": -0.76, "r²SCAN": -0.68}, {"member": "3.5 Å into the Al₀.₅Ga₀.₅N from interface 2, the N face, (000-1), of GaN against Al₀.₅Ga₀.₅N (at Ga285, which was bonded to four N)", "note": "In HSE06's charge +4, +3 and +2 a neighbouring N has moved into the vacant site and left its own, which makes another defect. So a level between such a charge and another joins two different defects.", "HSE06": -0.12, "HISS": 0.3, "TASK": -0.72, "r²SCAN": -0.64}, {"member": "1.0 Å into the Al₀.₅Ga₀.₅N from interface 2, the N face, (000-1), of GaN against Al₀.₅Ga₀.₅N (at Ga314, which was bonded to four N)", "note": "In HSE06's charge +4, +3 and +2 a neighbouring N has moved into the vacant site and left its own, which makes another defect. So a level between such a charge and another joins two different defects. In charge +3 and +2 the atoms ended in different forms in HSE06 and r²SCAN, so part of their difference is one of structure.", "HSE06": -0.04, "HISS": 0.38, "TASK": -0.63, "r²SCAN": -0.58}, {"member": "1.6 Å into the GaN from interface 2, the N face, (000-1), of GaN against Al₀.₅Ga₀.₅N (at Ga25, which was bonded to four N)", "note": "In HSE06's charge +4, +3 and +2 a neighbouring N has moved into the vacant site and left its own, which makes another defect. So a level between such a charge and another joins two different defects. A cell of twice the area moves HSE06's energy of charge +3 by +0.16 eV, so the values aren't converged to better than that.", "HSE06": 0.04, "HISS": 0.44, "TASK": -0.53, "r²SCAN": -0.47}, {"member": "4.2 Å into the GaN from interface 2, the N face, (000-1), of GaN against Al₀.₅Ga₀.₅N (at Ga62, which was bonded to four N)", "note": "In HSE06's charge +4, +3 and +2 a neighbouring N has moved into the vacant site and left its own, which makes another defect. So a level between such a charge and another joins two different defects. In charge +4 and +3 the atoms ended in different forms in HSE06 and r²SCAN, so part of their difference is one of structure. ", "HSE06": 0.17, "HISS": 0.53, "TASK": -0.41, "r²SCAN": -0.41}, {"member": "6.2 Å into the GaN from interface 1, the Ga face, (0001), of GaN under Al₀.₅Ga₀.₅N (at Ga89, which was bonded to four N)", "note": "In HSE06's charge +4, +3 and +2 a neighbouring N has moved into the vacant site and left its own, which makes another defect. So a level between such a charge and another joins two different defects. In charge +4 and +3 the atoms ended in different forms in HSE06 and r²SCAN, so part of their difference is one of structure. ", "HSE06": 0.18, "HISS": 0.54, "TASK": -0.4, "r²SCAN": -0.42}], "agreement": {"margin": 0.05, "HISS against HSE06": {"on_each_member's_sign": {"agree": 2, "disagree": 2, "too_close_to_tell": 2}, "on_each_pair's_order": {"agree": 13, "disagree": 0, "too_close_to_tell": 2}, "mean_difference": 0.397, "mean_absolute_difference_as_percent_of_the_mean_size": 335.2, "mean_absolute_difference_in_changes_between_members_as_percent_of_their_mean_size": 18.9}, "TASK against HSE06": {"on_each_member's_sign": {"agree": 2, "disagree": 2, "too_close_to_tell": 2}, "on_each_pair's_order": {"agree": 13, "disagree": 0, "too_close_to_tell": 2}, "mean_difference": -0.587, "mean_absolute_difference_as_percent_of_the_mean_size": 495.8, "mean_absolute_difference_in_changes_between_members_as_percent_of_their_mean_size": 8.3}, "r²SCAN against HSE06": {"on_each_member's_sign": {"agree": 2, "disagree": 2, "too_close_to_tell": 2}, "on_each_pair's_order": {"agree": 12, "disagree": 0, "too_close_to_tell": 3}, "mean_difference": -0.545, "mean_absolute_difference_as_percent_of_the_mean_size": 460.6, "mean_absolute_difference_in_changes_between_members_as_percent_of_their_mean_size": 24.5}}}, {"quantity": "the level +3/+2, in eV over the valence edge of GaN", "methods_and_checks": ["Plane-wave PAW DFT, with waves that fade out about a cutoff of 510 eV and end at 561, the one k-point (¼, ¼, ¼) and 0.01 eV of Gaussian smearing. The meta-GGA r²SCAN and the screened hybrid HSE06 each relaxed all the atoms, at a fixed lattice. Each cell is a periodic stack of 200 to 350 atoms or so, and a charge's images are corrected for in a model of layered dielectrics. Each charge has the lowest form that a search found near that site with the charge kept at the defect. Where a level lies outside the stack's gap, one of its charges is only metastable, and may lie several eV over a form that gives its carrier to the bands. A layer's band edges are calculated apart, in the same functional on a k-mesh, and lined up by the potential at its inner atoms. They are the bulk material's, and lack a thin layer's confinement, though a monolayer's are those of the lone sheet. A crystal's have r²SCAN's shift from spin–orbit coupling, which nothing else has, and a glass's lie in the tails of its bands. Against 10 measured levels of dangling bonds at Si and SiC under SiO₂, HSE06 was 0.58 eV off on average (28% of the gap). That failed our check, as it did no better between like cases than predicting no change. On Si its +1/0 levels were on average 0.31 eV too low (28%), and its 0/−1 levels 0.13 eV too high (12%). On SiC those of a C adatom over a second-layer C, which may not be the measured centre, were 2.01 eV too high (62%). Against 46 measured levels of main-group defects in bulk crystals, placed in the middle of such stacks' channels, HSE06 gave a value for 43, and was 0.13 eV off on average (7% of the gap). That missed our marks, but beat predicting no change between like cases. Against 24 measured levels of transition metals placed likewise, HSE06 was 0.18 eV off on average (13% of the gap). That passed our check. Against 7 measured valence offsets of heterojunctions, HSE06 was 0.12 eV off on average (23% of their size). That missed our marks, but beat predicting no change between like cases. HSE06's isotropic hyperfine couplings were a median of 22% from 9 measured ones. That missed our marks, but beat predicting no change between like cases."], "members": [{"member": "6.0 Å into the Al₀.₅Ga₀.₅N from interface 2, the N face, (000-1), of GaN against Al₀.₅Ga₀.₅N (at Ga250, which was bonded to four N)", "note": "In HSE06 these two charges are never the lowest together. In HSE06's charge +4, +3 and +2 a neighbouring N has moved into the vacant site and left its own, which makes another defect. So a level between such a charge and another joins two different defects. In charge +4 and +3 the atoms ended in different forms in HSE06 and r²SCAN, so part of their difference is one of structure. A cell of twice the area moves HSE06's energy of charge +4 by +0.17 eV, so the values aren't converged to better than that.", "HSE06": 0.83, "HISS": 1.15, "TASK": 0.22, "r²SCAN": 0.2}, {"member": "3.5 Å into the Al₀.₅Ga₀.₅N from interface 2, the N face, (000-1), of GaN against Al₀.₅Ga₀.₅N (at Ga285, which was bonded to four N)", "note": "In HSE06 these two charges are never the lowest together. In HSE06's charge +4, +3 and +2 a neighbouring N has moved into the vacant site and left its own, which makes another defect. So a level between such a charge and another joins two different defects.", "HSE06": 0.86, "HISS": 1.18, "TASK": 0.26, "r²SCAN": 0.24}, {"member": "1.0 Å into the Al₀.₅Ga₀.₅N from interface 2, the N face, (000-1), of GaN against Al₀.₅Ga₀.₅N (at Ga314, which was bonded to four N)", "note": "In HSE06 these two charges are never the lowest together. In HSE06's charge +4, +3 and +2 a neighbouring N has moved into the vacant site and left its own, which makes another defect. So a level between such a charge and another joins two different defects. In charge +3 and +2 the atoms ended in different forms in HSE06 and r²SCAN, so part of their difference is one of structure.", "HSE06": 0.94, "HISS": 1.25, "TASK": 0.4, "r²SCAN": 0.28}, {"member": "1.6 Å into the GaN from interface 2, the N face, (000-1), of GaN against Al₀.₅Ga₀.₅N (at Ga25, which was bonded to four N)", "note": "In HSE06 these two charges are never the lowest together. In HSE06's charge +4, +3 and +2 a neighbouring N has moved into the vacant site and left its own, which makes another defect. So a level between such a charge and another joins two different defects. A cell of twice the area moves HSE06's energy of charge +3 by +0.16 eV, so the values aren't converged to better than that.", "HSE06": 1.03, "HISS": 1.33, "TASK": 0.48, "r²SCAN": 0.43}, {"member": "4.2 Å into the GaN from interface 2, the N face, (000-1), of GaN against Al₀.₅Ga₀.₅N (at Ga62, which was bonded to four N)", "note": "In HSE06 these two charges are never the lowest together. In HSE06's charge +4, +3 and +2 a neighbouring N has moved into the vacant site and left its own, which makes another defect. So a level between such a charge and another joins two different defects. In charge +4 and +3 the atoms ended in different forms in HSE06 and r²SCAN, so part of their difference is one of structure. ", "HSE06": 0.94, "HISS": 1.41, "TASK": 0.44, "r²SCAN": 0.33}, {"member": "6.2 Å into the GaN from interface 1, the Ga face, (0001), of GaN under Al₀.₅Ga₀.₅N (at Ga89, which was bonded to four N)", "note": "In HSE06 these two charges are never the lowest together. In HSE06's charge +4, +3 and +2 a neighbouring N has moved into the vacant site and left its own, which makes another defect. So a level between such a charge and another joins two different defects. In charge +4 and +3 the atoms ended in different forms in HSE06 and r²SCAN, so part of their difference is one of structure. ", "HSE06": 0.93, "HISS": 1.39, "TASK": 0.45, "r²SCAN": 0.35}], "agreement": {"margin": 0.05, "HISS against HSE06": {"on_each_member's_sign": {"agree": 6, "disagree": 0}, "on_each_pair's_order": {"agree": 9, "disagree": 2, "too_close_to_tell": 4}, "mean_difference": 0.363, "mean_absolute_difference_as_percent_of_the_mean_size": 39.4, "mean_absolute_difference_in_changes_between_members_as_percent_of_their_mean_size": 104.0}, "TASK against HSE06": {"on_each_member's_sign": {"agree": 6, "disagree": 0}, "on_each_pair's_order": {"agree": 9, "disagree": 0, "too_close_to_tell": 6}, "mean_difference": -0.547, "mean_absolute_difference_as_percent_of_the_mean_size": 59.3, "mean_absolute_difference_in_changes_between_members_as_percent_of_their_mean_size": 76.8}, "r²SCAN against HSE06": {"on_each_member's_sign": {"agree": 6, "disagree": 0}, "on_each_pair's_order": {"agree": 10, "disagree": 0, "too_close_to_tell": 5}, "mean_difference": -0.617, "mean_absolute_difference_as_percent_of_the_mean_size": 66.9, "mean_absolute_difference_in_changes_between_members_as_percent_of_their_mean_size": 40.0}}}, {"quantity": "the level +3/0, in eV over the valence edge of GaN", "methods_and_checks": ["Plane-wave PAW DFT, with waves that fade out about a cutoff of 510 eV and end at 561, the one k-point (¼, ¼, ¼) and 0.01 eV of Gaussian smearing. The meta-GGA r²SCAN and the screened hybrid HSE06 each relaxed all the atoms, at a fixed lattice. Each cell is a periodic stack of 200 to 350 atoms or so, and a charge's images are corrected for in a model of layered dielectrics. Each charge has the lowest form that a search found near that site with the charge kept at the defect. Where a level lies outside the stack's gap, one of its charges is only metastable, and may lie several eV over a form that gives its carrier to the bands. A layer's band edges are calculated apart, in the same functional on a k-mesh, and lined up by the potential at its inner atoms. They are the bulk material's, and lack a thin layer's confinement, though a monolayer's are those of the lone sheet. A crystal's have r²SCAN's shift from spin–orbit coupling, which nothing else has, and a glass's lie in the tails of its bands. Against 10 measured levels of dangling bonds at Si and SiC under SiO₂, HSE06 was 0.58 eV off on average (28% of the gap). That failed our check, as it did no better between like cases than predicting no change. On Si its +1/0 levels were on average 0.31 eV too low (28%), and its 0/−1 levels 0.13 eV too high (12%). On SiC those of a C adatom over a second-layer C, which may not be the measured centre, were 2.01 eV too high (62%). Against 46 measured levels of main-group defects in bulk crystals, placed in the middle of such stacks' channels, HSE06 gave a value for 43, and was 0.13 eV off on average (7% of the gap). That missed our marks, but beat predicting no change between like cases. Against 24 measured levels of transition metals placed likewise, HSE06 was 0.18 eV off on average (13% of the gap). That passed our check. Against 7 measured valence offsets of heterojunctions, HSE06 was 0.12 eV off on average (23% of their size). That missed our marks, but beat predicting no change between like cases. HSE06's isotropic hyperfine couplings were a median of 22% from 9 measured ones. That missed our marks, but beat predicting no change between like cases."], "members": [{"member": "6.0 Å into the Al₀.₅Ga₀.₅N from interface 2, the N face, (000-1), of GaN against Al₀.₅Ga₀.₅N (at Ga250, which was bonded to four N)", "note": "In HSE06's charge +4, +3 and +2 a neighbouring N has moved into the vacant site and left its own, which makes another defect. So a level between such a charge and another joins two different defects. In charge +4 and +3 the atoms ended in different forms in HSE06 and r²SCAN, so part of their difference is one of structure. A cell of twice the area moves HSE06's energy of charge +4 by +0.17 eV, so the values aren't converged to better than that.", "HSE06": 0.49, "HISS": 0.74, "TASK": -0.28, "r²SCAN": -0.27}, {"member": "3.5 Å into the Al₀.₅Ga₀.₅N from interface 2, the N face, (000-1), of GaN against Al₀.₅Ga₀.₅N (at Ga285, which was bonded to four N)", "note": "In HSE06's charge +4, +3 and +2 a neighbouring N has moved into the vacant site and left its own, which makes another defect. So a level between such a charge and another joins two different defects.", "HSE06": 0.53, "HISS": 0.78, "TASK": -0.23, "r²SCAN": -0.23}, {"member": "1.0 Å into the Al₀.₅Ga₀.₅N from interface 2, the N face, (000-1), of GaN against Al₀.₅Ga₀.₅N (at Ga314, which was bonded to four N)", "note": "In HSE06's charge +4, +3 and +2 a neighbouring N has moved into the vacant site and left its own, which makes another defect. So a level between such a charge and another joins two different defects. In charge +3 and +2 the atoms ended in different forms in HSE06 and r²SCAN, so part of their difference is one of structure.", "HSE06": 0.62, "HISS": 0.86, "TASK": -0.12, "r²SCAN": -0.12}, {"member": "1.6 Å into the GaN from interface 2, the N face, (000-1), of GaN against Al₀.₅Ga₀.₅N (at Ga25, which was bonded to four N)", "note": "In HSE06's charge +4, +3 and +2 a neighbouring N has moved into the vacant site and left its own, which makes another defect. So a level between such a charge and another joins two different defects. A cell of twice the area moves HSE06's energy of charge +3 by +0.16 eV, so the values aren't converged to better than that.", "HSE06": 0.84, "HISS": 1.02, "TASK": 0.12, "r²SCAN": 0.11}, {"member": "4.2 Å into the GaN from interface 2, the N face, (000-1), of GaN against Al₀.₅Ga₀.₅N (at Ga62, which was bonded to four N)", "note": "In HSE06's charge +4, +3 and +2 a neighbouring N has moved into the vacant site and left its own, which makes another defect. So a level between such a charge and another joins two different defects. In charge +4 and +3 the atoms ended in different forms in HSE06 and r²SCAN, so part of their difference is one of structure. ", "HSE06": 0.86, "HISS": 0.99, "TASK": 0.06, "r²SCAN": 0.11}, {"member": "6.2 Å into the GaN from interface 1, the Ga face, (0001), of GaN under Al₀.₅Ga₀.₅N (at Ga89, which was bonded to four N)", "note": "In HSE06's charge +4, +3 and +2 a neighbouring N has moved into the vacant site and left its own, which makes another defect. So a level between such a charge and another joins two different defects. In charge +4 and +3 the atoms ended in different forms in HSE06 and r²SCAN, so part of their difference is one of structure. ", "HSE06": 0.87, "HISS": 1.01, "TASK": 0.07, "r²SCAN": 0.13}], "agreement": {"margin": 0.05, "HISS against HSE06": {"on_each_member's_sign": {"agree": 6, "disagree": 0}, "on_each_pair's_order": {"agree": 11, "disagree": 0, "too_close_to_tell": 4}, "mean_difference": 0.198, "mean_absolute_difference_as_percent_of_the_mean_size": 28.3, "mean_absolute_difference_in_changes_between_members_as_percent_of_their_mean_size": 31.8}, "TASK against HSE06": {"on_each_member's_sign": {"agree": 3, "disagree": 3}, "on_each_pair's_order": {"agree": 11, "disagree": 0, "too_close_to_tell": 4}, "mean_difference": -0.765, "mean_absolute_difference_as_percent_of_the_mean_size": 109.0, "mean_absolute_difference_in_changes_between_members_as_percent_of_their_mean_size": 19.0}, "r²SCAN against HSE06": {"on_each_member's_sign": {"agree": 3, "disagree": 3}, "on_each_pair's_order": {"agree": 11, "disagree": 0, "too_close_to_tell": 4}, "mean_difference": -0.747, "mean_absolute_difference_as_percent_of_the_mean_size": 106.4, "mean_absolute_difference_in_changes_between_members_as_percent_of_their_mean_size": 7.1}}}, {"quantity": "the level +2/+1, in eV over the valence edge of GaN", "methods_and_checks": ["Plane-wave PAW DFT, with waves that fade out about a cutoff of 510 eV and end at 561, the one k-point (¼, ¼, ¼) and 0.01 eV of Gaussian smearing. The meta-GGA r²SCAN and the screened hybrid HSE06 each relaxed all the atoms, at a fixed lattice. Each cell is a periodic stack of 200 to 350 atoms or so, and a charge's images are corrected for in a model of layered dielectrics. Each charge has the lowest form that a search found near that site with the charge kept at the defect. Where a level lies outside the stack's gap, one of its charges is only metastable, and may lie several eV over a form that gives its carrier to the bands. A layer's band edges are calculated apart, in the same functional on a k-mesh, and lined up by the potential at its inner atoms. They are the bulk material's, and lack a thin layer's confinement, though a monolayer's are those of the lone sheet. A crystal's have r²SCAN's shift from spin–orbit coupling, which nothing else has, and a glass's lie in the tails of its bands. Against 10 measured levels of dangling bonds at Si and SiC under SiO₂, HSE06 was 0.58 eV off on average (28% of the gap). That failed our check, as it did no better between like cases than predicting no change. On Si its +1/0 levels were on average 0.31 eV too low (28%), and its 0/−1 levels 0.13 eV too high (12%). On SiC those of a C adatom over a second-layer C, which may not be the measured centre, were 2.01 eV too high (62%). Against 46 measured levels of main-group defects in bulk crystals, placed in the middle of such stacks' channels, HSE06 gave a value for 43, and was 0.13 eV off on average (7% of the gap). That missed our marks, but beat predicting no change between like cases. Against 24 measured levels of transition metals placed likewise, HSE06 was 0.18 eV off on average (13% of the gap). That passed our check. Against 7 measured valence offsets of heterojunctions, HSE06 was 0.12 eV off on average (23% of their size). That missed our marks, but beat predicting no change between like cases. HSE06's isotropic hyperfine couplings were a median of 22% from 9 measured ones. That missed our marks, but beat predicting no change between like cases."], "members": [{"member": "6.0 Å into the Al₀.₅Ga₀.₅N from interface 2, the N face, (000-1), of GaN against Al₀.₅Ga₀.₅N (at Ga250, which was bonded to four N)", "note": "In HSE06 these two charges are never the lowest together. In HSE06's charge +4, +3 and +2 a neighbouring N has moved into the vacant site and left its own, which makes another defect. So a level between such a charge and another joins two different defects. In charge +4 and +3 the atoms ended in different forms in HSE06 and r²SCAN, so part of their difference is one of structure. A cell of twice the area moves HSE06's energy of charge +4 by +0.17 eV, so the values aren't converged to better than that.", "HSE06": 0.17, "HISS": -0.1, "TASK": -0.82, "r²SCAN": -0.82}, {"member": "3.5 Å into the Al₀.₅Ga₀.₅N from interface 2, the N face, (000-1), of GaN against Al₀.₅Ga₀.₅N (at Ga285, which was bonded to four N)", "note": "In HSE06 these two charges are never the lowest together. In HSE06's charge +4, +3 and +2 a neighbouring N has moved into the vacant site and left its own, which makes another defect. So a level between such a charge and another joins two different defects.", "HSE06": 0.21, "HISS": -0.07, "TASK": -0.79, "r²SCAN": -0.79}, {"member": "1.0 Å into the Al₀.₅Ga₀.₅N from interface 2, the N face, (000-1), of GaN against Al₀.₅Ga₀.₅N (at Ga314, which was bonded to four N)", "note": "In HSE06 these two charges are never the lowest together. In HSE06's charge +4, +3 and +2 a neighbouring N has moved into the vacant site and left its own, which makes another defect. So a level between such a charge and another joins two different defects. In charge +3 and +2 the atoms ended in different forms in HSE06 and r²SCAN, so part of their difference is one of structure.", "HSE06": 0.3, "HISS": 0.02, "TASK": -0.68, "r²SCAN": -0.58}, {"member": "1.6 Å into the GaN from interface 2, the N face, (000-1), of GaN against Al₀.₅Ga₀.₅N (at Ga25, which was bonded to four N)", "note": "In HSE06 these two charges are never the lowest together. In HSE06's charge +4, +3 and +2 a neighbouring N has moved into the vacant site and left its own, which makes another defect. So a level between such a charge and another joins two different defects. A cell of twice the area moves HSE06's energy of charge +3 by +0.16 eV, so the values aren't converged to better than that.", "HSE06": 0.8, "HISS": 0.49, "TASK": -0.16, "r²SCAN": -0.14}, {"member": "4.2 Å into the GaN from interface 2, the N face, (000-1), of GaN against Al₀.₅Ga₀.₅N (at Ga62, which was bonded to four N)", "note": "In HSE06 these two charges are never the lowest together. In HSE06's charge +4, +3 and +2 a neighbouring N has moved into the vacant site and left its own, which makes another defect. So a level between such a charge and another joins two different defects. In charge +4 and +3 the atoms ended in different forms in HSE06 and r²SCAN, so part of their difference is one of structure. ", "HSE06": 0.93, "HISS": 0.31, "TASK": -0.33, "r²SCAN": -0.06}, {"member": "6.2 Å into the GaN from interface 1, the Ga face, (0001), of GaN under Al₀.₅Ga₀.₅N (at Ga89, which was bonded to four N)", "note": "In HSE06 these two charges are never the lowest together. In HSE06's charge +4, +3 and +2 a neighbouring N has moved into the vacant site and left its own, which makes another defect. So a level between such a charge and another joins two different defects. In charge +4 and +3 the atoms ended in different forms in HSE06 and r²SCAN, so part of their difference is one of structure. ", "HSE06": 0.97, "HISS": 0.36, "TASK": -0.29, "r²SCAN": -0.02}], "agreement": {"margin": 0.05, "HISS against HSE06": {"on_each_member's_sign": {"agree": 3, "disagree": 2, "too_close_to_tell": 1}, "on_each_pair's_order": {"agree": 11, "disagree": 2, "too_close_to_tell": 2}, "mean_difference": -0.395, "mean_absolute_difference_as_percent_of_the_mean_size": 70.1, "mean_absolute_difference_in_changes_between_members_as_percent_of_their_mean_size": 41.6}, "TASK against HSE06": {"on_each_member's_sign": {"agree": 0, "disagree": 6}, "on_each_pair's_order": {"agree": 11, "disagree": 2, "too_close_to_tell": 2}, "mean_difference": -1.07, "mean_absolute_difference_as_percent_of_the_mean_size": 190.8, "mean_absolute_difference_in_changes_between_members_as_percent_of_their_mean_size": 35.3}, "r²SCAN against HSE06": {"on_each_member's_sign": {"agree": 0, "disagree": 5, "too_close_to_tell": 1}, "on_each_pair's_order": {"agree": 13, "disagree": 0, "too_close_to_tell": 2}, "mean_difference": -0.965, "mean_absolute_difference_as_percent_of_the_mean_size": 171.3, "mean_absolute_difference_in_changes_between_members_as_percent_of_their_mean_size": 11.3}}}, {"quantity": "the level +1/0, in eV over the valence edge of GaN", "methods_and_checks": ["Plane-wave PAW DFT, with waves that fade out about a cutoff of 510 eV and end at 561, the one k-point (¼, ¼, ¼) and 0.01 eV of Gaussian smearing. The meta-GGA r²SCAN and the screened hybrid HSE06 each relaxed all the atoms, at a fixed lattice. Each cell is a periodic stack of 200 to 350 atoms or so, and a charge's images are corrected for in a model of layered dielectrics. Each charge has the lowest form that a search found near that site with the charge kept at the defect. Where a level lies outside the stack's gap, one of its charges is only metastable, and may lie several eV over a form that gives its carrier to the bands. A layer's band edges are calculated apart, in the same functional on a k-mesh, and lined up by the potential at its inner atoms. They are the bulk material's, and lack a thin layer's confinement, though a monolayer's are those of the lone sheet. A crystal's have r²SCAN's shift from spin–orbit coupling, which nothing else has, and a glass's lie in the tails of its bands. Against 10 measured levels of dangling bonds at Si and SiC under SiO₂, HSE06 was 0.58 eV off on average (28% of the gap). That failed our check, as it did no better between like cases than predicting no change. On Si its +1/0 levels were on average 0.31 eV too low (28%), and its 0/−1 levels 0.13 eV too high (12%). On SiC those of a C adatom over a second-layer C, which may not be the measured centre, were 2.01 eV too high (62%). Against 46 measured levels of main-group defects in bulk crystals, placed in the middle of such stacks' channels, HSE06 gave a value for 43, and was 0.13 eV off on average (7% of the gap). That missed our marks, but beat predicting no change between like cases. Against 24 measured levels of transition metals placed likewise, HSE06 was 0.18 eV off on average (13% of the gap). That passed our check. Against 7 measured valence offsets of heterojunctions, HSE06 was 0.12 eV off on average (23% of their size). That missed our marks, but beat predicting no change between like cases. HSE06's isotropic hyperfine couplings were a median of 22% from 9 measured ones. That missed our marks, but beat predicting no change between like cases."], "members": [{"member": "6.0 Å into the Al₀.₅Ga₀.₅N from interface 2, the N face, (000-1), of GaN against Al₀.₅Ga₀.₅N (at Ga250, which was bonded to four N)", "note": "In HSE06 these two charges are never the lowest together. In HSE06's charge +4, +3 and +2 a neighbouring N has moved into the vacant site and left its own, which makes another defect. So a level between such a charge and another joins two different defects. In charge +4 and +3 the atoms ended in different forms in HSE06 and r²SCAN, so part of their difference is one of structure. A cell of twice the area moves HSE06's energy of charge +4 by +0.17 eV, so the values aren't converged to better than that.", "HSE06": 0.47, "HISS": 1.18, "TASK": -0.23, "r²SCAN": -0.21}, {"member": "3.5 Å into the Al₀.₅Ga₀.₅N from interface 2, the N face, (000-1), of GaN against Al₀.₅Ga₀.₅N (at Ga285, which was bonded to four N)", "note": "In HSE06 these two charges are never the lowest together. In HSE06's charge +4, +3 and +2 a neighbouring N has moved into the vacant site and left its own, which makes another defect. So a level between such a charge and another joins two different defects.", "HSE06": 0.52, "HISS": 1.23, "TASK": -0.17, "r²SCAN": -0.15}, {"member": "1.0 Å into the Al₀.₅Ga₀.₅N from interface 2, the N face, (000-1), of GaN against Al₀.₅Ga₀.₅N (at Ga314, which was bonded to four N)", "note": "In HSE06 these two charges are never the lowest together. In HSE06's charge +4, +3 and +2 a neighbouring N has moved into the vacant site and left its own, which makes another defect. So a level between such a charge and another joins two different defects. In charge +3 and +2 the atoms ended in different forms in HSE06 and r²SCAN, so part of their difference is one of structure.", "HSE06": 0.61, "HISS": 1.32, "TASK": -0.08, "r²SCAN": -0.06}, {"member": "1.6 Å into the GaN from interface 2, the N face, (000-1), of GaN against Al₀.₅Ga₀.₅N (at Ga25, which was bonded to four N)", "note": "In HSE06 these two charges are never the lowest together. In HSE06's charge +4, +3 and +2 a neighbouring N has moved into the vacant site and left its own, which makes another defect. So a level between such a charge and another joins two different defects. A cell of twice the area moves HSE06's energy of charge +3 by +0.16 eV, so the values aren't converged to better than that.", "HSE06": 0.69, "HISS": 1.25, "TASK": 0.04, "r²SCAN": 0.03}, {"member": "4.2 Å into the GaN from interface 2, the N face, (000-1), of GaN against Al₀.₅Ga₀.₅N (at Ga62, which was bonded to four N)", "note": "In HSE06 these two charges are never the lowest together. In HSE06's charge +4, +3 and +2 a neighbouring N has moved into the vacant site and left its own, which makes another defect. So a level between such a charge and another joins two different defects. In charge +4 and +3 the atoms ended in different forms in HSE06 and r²SCAN, so part of their difference is one of structure. ", "HSE06": 0.7, "HISS": 1.25, "TASK": 0.06, "r²SCAN": 0.05}, {"member": "6.2 Å into the GaN from interface 1, the Ga face, (0001), of GaN under Al₀.₅Ga₀.₅N (at Ga89, which was bonded to four N)", "note": "In HSE06 these two charges are never the lowest together. In HSE06's charge +4, +3 and +2 a neighbouring N has moved into the vacant site and left its own, which makes another defect. So a level between such a charge and another joins two different defects. In charge +4 and +3 the atoms ended in different forms in HSE06 and r²SCAN, so part of their difference is one of structure. ", "HSE06": 0.7, "HISS": 1.27, "TASK": 0.06, "r²SCAN": 0.05}], "agreement": {"margin": 0.05, "HISS against HSE06": {"on_each_member's_sign": {"agree": 6, "disagree": 0}, "on_each_pair's_order": {"agree": 5, "disagree": 2, "too_close_to_tell": 8}, "mean_difference": 0.635, "mean_absolute_difference_as_percent_of_the_mean_size": 103.3, "mean_absolute_difference_in_changes_between_members_as_percent_of_their_mean_size": 78.5}, "TASK against HSE06": {"on_each_member's_sign": {"agree": 2, "disagree": 3, "too_close_to_tell": 1}, "on_each_pair's_order": {"agree": 11, "disagree": 0, "too_close_to_tell": 4}, "mean_difference": -0.668, "mean_absolute_difference_as_percent_of_the_mean_size": 108.7, "mean_absolute_difference_in_changes_between_members_as_percent_of_their_mean_size": 27.7}, "r²SCAN against HSE06": {"on_each_member's_sign": {"agree": 0, "disagree": 3, "too_close_to_tell": 3}, "on_each_pair's_order": {"agree": 11, "disagree": 0, "too_close_to_tell": 4}, "mean_difference": -0.663, "mean_absolute_difference_as_percent_of_the_mean_size": 107.9, "mean_absolute_difference_in_changes_between_members_as_percent_of_their_mean_size": 12.4}}}, {"quantity": "the level 0/−1, in eV over the valence edge of GaN", "methods_and_checks": ["Plane-wave PAW DFT, with waves that fade out about a cutoff of 510 eV and end at 561, the one k-point (¼, ¼, ¼) and 0.01 eV of Gaussian smearing. The meta-GGA r²SCAN and the screened hybrid HSE06 each relaxed all the atoms, at a fixed lattice. Each cell is a periodic stack of 200 to 350 atoms or so, and a charge's images are corrected for in a model of layered dielectrics. Each charge has the lowest form that a search found near that site with the charge kept at the defect. Where a level lies outside the stack's gap, one of its charges is only metastable, and may lie several eV over a form that gives its carrier to the bands. A layer's band edges are calculated apart, in the same functional on a k-mesh, and lined up by the potential at its inner atoms. They are the bulk material's, and lack a thin layer's confinement, though a monolayer's are those of the lone sheet. A crystal's have r²SCAN's shift from spin–orbit coupling, which nothing else has, and a glass's lie in the tails of its bands. Against 10 measured levels of dangling bonds at Si and SiC under SiO₂, HSE06 was 0.58 eV off on average (28% of the gap). That failed our check, as it did no better between like cases than predicting no change. On Si its +1/0 levels were on average 0.31 eV too low (28%), and its 0/−1 levels 0.13 eV too high (12%). On SiC those of a C adatom over a second-layer C, which may not be the measured centre, were 2.01 eV too high (62%). Against 46 measured levels of main-group defects in bulk crystals, placed in the middle of such stacks' channels, HSE06 gave a value for 43, and was 0.13 eV off on average (7% of the gap). That missed our marks, but beat predicting no change between like cases. Against 24 measured levels of transition metals placed likewise, HSE06 was 0.18 eV off on average (13% of the gap). That passed our check. Against 7 measured valence offsets of heterojunctions, HSE06 was 0.12 eV off on average (23% of their size). That missed our marks, but beat predicting no change between like cases. HSE06's isotropic hyperfine couplings were a median of 22% from 9 measured ones. That missed our marks, but beat predicting no change between like cases."], "members": [{"member": "6.0 Å into the Al₀.₅Ga₀.₅N from interface 2, the N face, (000-1), of GaN against Al₀.₅Ga₀.₅N (at Ga250, which was bonded to four N)", "note": "In HSE06's charge +4, +3 and +2 a neighbouring N has moved into the vacant site and left its own, which makes another defect. So a level between such a charge and another joins two different defects. In charge +4 and +3 the atoms ended in different forms in HSE06 and r²SCAN, so part of their difference is one of structure. A cell of twice the area moves HSE06's energy of charge +4 by +0.17 eV, so the values aren't converged to better than that.", "HSE06": 1.18, "HISS": 1.46, "TASK": 0.61, "r²SCAN": 0.71}, {"member": "3.5 Å into the Al₀.₅Ga₀.₅N from interface 2, the N face, (000-1), of GaN against Al₀.₅Ga₀.₅N (at Ga285, which was bonded to four N)", "note": "In HSE06's charge +4, +3 and +2 a neighbouring N has moved into the vacant site and left its own, which makes another defect. So a level between such a charge and another joins two different defects.", "HSE06": 1.23, "HISS": 1.5, "TASK": 0.67, "r²SCAN": 0.76}, {"member": "1.0 Å into the Al₀.₅Ga₀.₅N from interface 2, the N face, (000-1), of GaN against Al₀.₅Ga₀.₅N (at Ga314, which was bonded to four N)", "note": "In HSE06's charge +4, +3 and +2 a neighbouring N has moved into the vacant site and left its own, which makes another defect. So a level between such a charge and another joins two different defects. In charge +3 and +2 the atoms ended in different forms in HSE06 and r²SCAN, so part of their difference is one of structure.", "HSE06": 1.28, "HISS": 1.53, "TASK": 0.72, "r²SCAN": 0.82}, {"member": "1.6 Å into the GaN from interface 2, the N face, (000-1), of GaN against Al₀.₅Ga₀.₅N (at Ga25, which was bonded to four N)", "note": "In HSE06's charge +4, +3 and +2 a neighbouring N has moved into the vacant site and left its own, which makes another defect. So a level between such a charge and another joins two different defects. A cell of twice the area moves HSE06's energy of charge +3 by +0.16 eV, so the values aren't converged to better than that.", "HSE06": 1.34, "HISS": 1.73, "TASK": 0.82, "r²SCAN": 0.9}, {"member": "4.2 Å into the GaN from interface 2, the N face, (000-1), of GaN against Al₀.₅Ga₀.₅N (at Ga62, which was bonded to four N)", "note": "In HSE06's charge +4, +3 and +2 a neighbouring N has moved into the vacant site and left its own, which makes another defect. So a level between such a charge and another joins two different defects. In charge +4 and +3 the atoms ended in different forms in HSE06 and r²SCAN, so part of their difference is one of structure. ", "HSE06": 1.39, "HISS": 1.8, "TASK": 0.87, "r²SCAN": 0.93}, {"member": "6.2 Å into the GaN from interface 1, the Ga face, (0001), of GaN under Al₀.₅Ga₀.₅N (at Ga89, which was bonded to four N)", "note": "In HSE06's charge +4, +3 and +2 a neighbouring N has moved into the vacant site and left its own, which makes another defect. So a level between such a charge and another joins two different defects. In charge +4 and +3 the atoms ended in different forms in HSE06 and r²SCAN, so part of their difference is one of structure. ", "HSE06": 1.39, "HISS": 1.8, "TASK": 0.88, "r²SCAN": 0.94}], "agreement": {"margin": 0.05, "HISS against HSE06": {"on_each_member's_sign": {"agree": 6, "disagree": 0}, "on_each_pair's_order": {"agree": 10, "disagree": 0, "too_close_to_tell": 5}, "mean_difference": 0.335, "mean_absolute_difference_as_percent_of_the_mean_size": 25.7, "mean_absolute_difference_in_changes_between_members_as_percent_of_their_mean_size": 83.6}, "TASK against HSE06": {"on_each_member's_sign": {"agree": 6, "disagree": 0}, "on_each_pair's_order": {"agree": 10, "disagree": 0, "too_close_to_tell": 5}, "mean_difference": -0.54, "mean_absolute_difference_as_percent_of_the_mean_size": 41.5, "mean_absolute_difference_in_changes_between_members_as_percent_of_their_mean_size": 28.9}, "r²SCAN against HSE06": {"on_each_member's_sign": {"agree": 6, "disagree": 0}, "on_each_pair's_order": {"agree": 10, "disagree": 0, "too_close_to_tell": 5}, "mean_difference": -0.458, "mean_absolute_difference_as_percent_of_the_mean_size": 35.2, "mean_absolute_difference_in_changes_between_members_as_percent_of_their_mean_size": 13.2}}}, {"quantity": "the level −1/−2, in eV over the valence edge of GaN", "methods_and_checks": ["Plane-wave PAW DFT, with waves that fade out about a cutoff of 510 eV and end at 561, the one k-point (¼, ¼, ¼) and 0.01 eV of Gaussian smearing. The meta-GGA r²SCAN and the screened hybrid HSE06 each relaxed all the atoms, at a fixed lattice. Each cell is a periodic stack of 200 to 350 atoms or so, and a charge's images are corrected for in a model of layered dielectrics. Each charge has the lowest form that a search found near that site with the charge kept at the defect. Where a level lies outside the stack's gap, one of its charges is only metastable, and may lie several eV over a form that gives its carrier to the bands. A layer's band edges are calculated apart, in the same functional on a k-mesh, and lined up by the potential at its inner atoms. They are the bulk material's, and lack a thin layer's confinement, though a monolayer's are those of the lone sheet. A crystal's have r²SCAN's shift from spin–orbit coupling, which nothing else has, and a glass's lie in the tails of its bands. Against 10 measured levels of dangling bonds at Si and SiC under SiO₂, HSE06 was 0.58 eV off on average (28% of the gap). That failed our check, as it did no better between like cases than predicting no change. On Si its +1/0 levels were on average 0.31 eV too low (28%), and its 0/−1 levels 0.13 eV too high (12%). On SiC those of a C adatom over a second-layer C, which may not be the measured centre, were 2.01 eV too high (62%). Against 46 measured levels of main-group defects in bulk crystals, placed in the middle of such stacks' channels, HSE06 gave a value for 43, and was 0.13 eV off on average (7% of the gap). That missed our marks, but beat predicting no change between like cases. Against 24 measured levels of transition metals placed likewise, HSE06 was 0.18 eV off on average (13% of the gap). That passed our check. Against 7 measured valence offsets of heterojunctions, HSE06 was 0.12 eV off on average (23% of their size). That missed our marks, but beat predicting no change between like cases. HSE06's isotropic hyperfine couplings were a median of 22% from 9 measured ones. That missed our marks, but beat predicting no change between like cases."], "members": [{"member": "6.0 Å into the Al₀.₅Ga₀.₅N from interface 2, the N face, (000-1), of GaN against Al₀.₅Ga₀.₅N (at Ga250, which was bonded to four N)", "note": "In HSE06's charge +4, +3 and +2 a neighbouring N has moved into the vacant site and left its own, which makes another defect. So a level between such a charge and another joins two different defects. In charge +4 and +3 the atoms ended in different forms in HSE06 and r²SCAN, so part of their difference is one of structure. A cell of twice the area moves HSE06's energy of charge +4 by +0.17 eV, so the values aren't converged to better than that.", "HSE06": 1.58, "HISS": 1.99, "TASK": 1.06, "r²SCAN": 1.13}, {"member": "3.5 Å into the Al₀.₅Ga₀.₅N from interface 2, the N face, (000-1), of GaN against Al₀.₅Ga₀.₅N (at Ga285, which was bonded to four N)", "note": "In HSE06's charge +4, +3 and +2 a neighbouring N has moved into the vacant site and left its own, which makes another defect. So a level between such a charge and another joins two different defects.", "HSE06": 1.66, "HISS": 2.07, "TASK": 1.14, "r²SCAN": 1.2}, {"member": "1.0 Å into the Al₀.₅Ga₀.₅N from interface 2, the N face, (000-1), of GaN against Al₀.₅Ga₀.₅N (at Ga314, which was bonded to four N)", "note": "In HSE06's charge +4, +3 and +2 a neighbouring N has moved into the vacant site and left its own, which makes another defect. So a level between such a charge and another joins two different defects. In charge +3 and +2 the atoms ended in different forms in HSE06 and r²SCAN, so part of their difference is one of structure.", "HSE06": 1.73, "HISS": 2.14, "TASK": 1.22, "r²SCAN": 1.27}, {"member": "1.6 Å into the GaN from interface 2, the N face, (000-1), of GaN against Al₀.₅Ga₀.₅N (at Ga25, which was bonded to four N)", "note": "In HSE06's charge +4, +3 and +2 a neighbouring N has moved into the vacant site and left its own, which makes another defect. So a level between such a charge and another joins two different defects. A cell of twice the area moves HSE06's energy of charge +3 by +0.16 eV, so the values aren't converged to better than that.", "HSE06": 1.77, "HISS": 2.2, "TASK": 1.25, "r²SCAN": 1.3}, {"member": "4.2 Å into the GaN from interface 2, the N face, (000-1), of GaN against Al₀.₅Ga₀.₅N (at Ga62, which was bonded to four N)", "note": "In HSE06's charge +4, +3 and +2 a neighbouring N has moved into the vacant site and left its own, which makes another defect. So a level between such a charge and another joins two different defects. In charge +4 and +3 the atoms ended in different forms in HSE06 and r²SCAN, so part of their difference is one of structure. ", "HSE06": 1.82, "HISS": 2.27, "TASK": 1.31, "r²SCAN": 1.35}, {"member": "6.2 Å into the GaN from interface 1, the Ga face, (0001), of GaN under Al₀.₅Ga₀.₅N (at Ga89, which was bonded to four N)", "note": "In HSE06's charge +4, +3 and +2 a neighbouring N has moved into the vacant site and left its own, which makes another defect. So a level between such a charge and another joins two different defects. In charge +4 and +3 the atoms ended in different forms in HSE06 and r²SCAN, so part of their difference is one of structure. ", "HSE06": 1.82, "HISS": 2.28, "TASK": 1.32, "r²SCAN": 1.34}], "agreement": {"margin": 0.05, "HISS against HSE06": {"on_each_member's_sign": {"agree": 6, "disagree": 0}, "on_each_pair's_order": {"agree": 11, "disagree": 0, "too_close_to_tell": 4}, "mean_difference": 0.428, "mean_absolute_difference_as_percent_of_the_mean_size": 24.8, "mean_absolute_difference_in_changes_between_members_as_percent_of_their_mean_size": 22.7}, "TASK against HSE06": {"on_each_member's_sign": {"agree": 6, "disagree": 0}, "on_each_pair's_order": {"agree": 11, "disagree": 0, "too_close_to_tell": 4}, "mean_difference": -0.513, "mean_absolute_difference_as_percent_of_the_mean_size": 29.7, "mean_absolute_difference_in_changes_between_members_as_percent_of_their_mean_size": 8.1}, "r²SCAN against HSE06": {"on_each_member's_sign": {"agree": 6, "disagree": 0}, "on_each_pair's_order": {"agree": 11, "disagree": 0, "too_close_to_tell": 4}, "mean_difference": -0.465, "mean_absolute_difference_as_percent_of_the_mean_size": 26.9, "mean_absolute_difference_in_changes_between_members_as_percent_of_their_mean_size": 11.0}}}, {"quantity": "the level −2/−3, in eV over the valence edge of GaN", "methods_and_checks": ["Plane-wave PAW DFT, with waves that fade out about a cutoff of 510 eV and end at 561, the one k-point (¼, ¼, ¼) and 0.01 eV of Gaussian smearing. The meta-GGA r²SCAN and the screened hybrid HSE06 each relaxed all the atoms, at a fixed lattice. Each cell is a periodic stack of 200 to 350 atoms or so, and a charge's images are corrected for in a model of layered dielectrics. Each charge has the lowest form that a search found near that site with the charge kept at the defect. Where a level lies outside the stack's gap, one of its charges is only metastable, and may lie several eV over a form that gives its carrier to the bands. A layer's band edges are calculated apart, in the same functional on a k-mesh, and lined up by the potential at its inner atoms. They are the bulk material's, and lack a thin layer's confinement, though a monolayer's are those of the lone sheet. A crystal's have r²SCAN's shift from spin–orbit coupling, which nothing else has, and a glass's lie in the tails of its bands. Against 10 measured levels of dangling bonds at Si and SiC under SiO₂, HSE06 was 0.58 eV off on average (28% of the gap). That failed our check, as it did no better between like cases than predicting no change. On Si its +1/0 levels were on average 0.31 eV too low (28%), and its 0/−1 levels 0.13 eV too high (12%). On SiC those of a C adatom over a second-layer C, which may not be the measured centre, were 2.01 eV too high (62%). Against 46 measured levels of main-group defects in bulk crystals, placed in the middle of such stacks' channels, HSE06 gave a value for 43, and was 0.13 eV off on average (7% of the gap). That missed our marks, but beat predicting no change between like cases. Against 24 measured levels of transition metals placed likewise, HSE06 was 0.18 eV off on average (13% of the gap). That passed our check. Against 7 measured valence offsets of heterojunctions, HSE06 was 0.12 eV off on average (23% of their size). That missed our marks, but beat predicting no change between like cases. HSE06's isotropic hyperfine couplings were a median of 22% from 9 measured ones. That missed our marks, but beat predicting no change between like cases."], "members": [{"member": "6.0 Å into the Al₀.₅Ga₀.₅N from interface 2, the N face, (000-1), of GaN against Al₀.₅Ga₀.₅N (at Ga250, which was bonded to four N)", "note": "In HSE06's charge +4, +3 and +2 a neighbouring N has moved into the vacant site and left its own, which makes another defect. So a level between such a charge and another joins two different defects. In charge +4 and +3 the atoms ended in different forms in HSE06 and r²SCAN, so part of their difference is one of structure. A cell of twice the area moves HSE06's energy of charge +4 by +0.17 eV, so the values aren't converged to better than that.", "HSE06": 1.95, "HISS": 2.43, "TASK": 1.42, "r²SCAN": 1.47}, {"member": "3.5 Å into the Al₀.₅Ga₀.₅N from interface 2, the N face, (000-1), of GaN against Al₀.₅Ga₀.₅N (at Ga285, which was bonded to four N)", "note": "In HSE06's charge +4, +3 and +2 a neighbouring N has moved into the vacant site and left its own, which makes another defect. So a level between such a charge and another joins two different defects.", "HSE06": 2.02, "HISS": 2.49, "TASK": 1.49, "r²SCAN": 1.54}, {"member": "1.0 Å into the Al₀.₅Ga₀.₅N from interface 2, the N face, (000-1), of GaN against Al₀.₅Ga₀.₅N (at Ga314, which was bonded to four N)", "note": "In HSE06's charge +4, +3 and +2 a neighbouring N has moved into the vacant site and left its own, which makes another defect. So a level between such a charge and another joins two different defects. In charge +3 and +2 the atoms ended in different forms in HSE06 and r²SCAN, so part of their difference is one of structure.", "HSE06": 2.08, "HISS": 2.53, "TASK": 1.55, "r²SCAN": 1.6}, {"member": "1.6 Å into the GaN from interface 2, the N face, (000-1), of GaN against Al₀.₅Ga₀.₅N (at Ga25, which was bonded to four N)", "note": "In HSE06's charge +4, +3 and +2 a neighbouring N has moved into the vacant site and left its own, which makes another defect. So a level between such a charge and another joins two different defects. A cell of twice the area moves HSE06's energy of charge +3 by +0.16 eV, so the values aren't converged to better than that.", "HSE06": 2.23, "HISS": 2.69, "TASK": 1.73, "r²SCAN": 1.75}, {"member": "4.2 Å into the GaN from interface 2, the N face, (000-1), of GaN against Al₀.₅Ga₀.₅N (at Ga62, which was bonded to four N)", "note": "In HSE06's charge +4, +3 and +2 a neighbouring N has moved into the vacant site and left its own, which makes another defect. So a level between such a charge and another joins two different defects. In charge +4 and +3 the atoms ended in different forms in HSE06 and r²SCAN, so part of their difference is one of structure. ", "HSE06": 2.24, "HISS": 2.7, "TASK": 1.75, "r²SCAN": 1.77}, {"member": "6.2 Å into the GaN from interface 1, the Ga face, (0001), of GaN under Al₀.₅Ga₀.₅N (at Ga89, which was bonded to four N)", "note": "In HSE06's charge +4, +3 and +2 a neighbouring N has moved into the vacant site and left its own, which makes another defect. So a level between such a charge and another joins two different defects. In charge +4 and +3 the atoms ended in different forms in HSE06 and r²SCAN, so part of their difference is one of structure. ", "HSE06": 2.23, "HISS": 2.7, "TASK": 1.75, "r²SCAN": 1.76}], "agreement": {"margin": 0.05, "HISS against HSE06": {"on_each_member's_sign": {"agree": 6, "disagree": 0}, "on_each_pair's_order": {"agree": 11, "disagree": 0, "too_close_to_tell": 4}, "mean_difference": 0.465, "mean_absolute_difference_as_percent_of_the_mean_size": 21.9, "mean_absolute_difference_in_changes_between_members_as_percent_of_their_mean_size": 8.5}, "TASK against HSE06": {"on_each_member's_sign": {"agree": 6, "disagree": 0}, "on_each_pair's_order": {"agree": 12, "disagree": 0, "too_close_to_tell": 3}, "mean_difference": -0.51, "mean_absolute_difference_as_percent_of_the_mean_size": 24.0, "mean_absolute_difference_in_changes_between_members_as_percent_of_their_mean_size": 17.9}, "r²SCAN against HSE06": {"on_each_member's_sign": {"agree": 6, "disagree": 0}, "on_each_pair's_order": {"agree": 12, "disagree": 0, "too_close_to_tell": 3}, "mean_difference": -0.477, "mean_absolute_difference_as_percent_of_the_mean_size": 22.4, "mean_absolute_difference_in_changes_between_members_as_percent_of_their_mean_size": 3.6}}}, {"quantity": "the formation energy of charge +4, in eV, with atoms exchanged with their elements and the Fermi level at the valence edge of GaN", "methods_and_checks": ["Plane-wave PAW DFT, with waves that fade out about a cutoff of 510 eV and end at 561, the one k-point (¼, ¼, ¼) and 0.01 eV of Gaussian smearing. The meta-GGA r²SCAN and the screened hybrid HSE06 each relaxed all the atoms, at a fixed lattice. Each cell is a periodic stack of 200 to 350 atoms or so, and a charge's images are corrected for in a model of layered dielectrics. Each charge has the lowest form that a search found near that site with the charge kept at the defect. Where a level lies outside the stack's gap, one of its charges is only metastable, and may lie several eV over a form that gives its carrier to the bands. A layer's band edges are calculated apart, in the same functional on a k-mesh, and lined up by the potential at its inner atoms. They are the bulk material's, and lack a thin layer's confinement, though a monolayer's are those of the lone sheet. A crystal's have r²SCAN's shift from spin–orbit coupling, which nothing else has, and a glass's lie in the tails of its bands. Against 10 measured levels of dangling bonds at Si and SiC under SiO₂, HSE06 was 0.58 eV off on average (28% of the gap). That failed our check, as it did no better between like cases than predicting no change. On Si its +1/0 levels were on average 0.31 eV too low (28%), and its 0/−1 levels 0.13 eV too high (12%). On SiC those of a C adatom over a second-layer C, which may not be the measured centre, were 2.01 eV too high (62%). Against 46 measured levels of main-group defects in bulk crystals, placed in the middle of such stacks' channels, HSE06 gave a value for 43, and was 0.13 eV off on average (7% of the gap). That missed our marks, but beat predicting no change between like cases. Against 24 measured levels of transition metals placed likewise, HSE06 was 0.18 eV off on average (13% of the gap). That passed our check. Against 7 measured valence offsets of heterojunctions, HSE06 was 0.12 eV off on average (23% of their size). That missed our marks, but beat predicting no change between like cases. HSE06's isotropic hyperfine couplings were a median of 22% from 9 measured ones. That missed our marks, but beat predicting no change between like cases."], "members": [{"member": "6.0 Å into the Al₀.₅Ga₀.₅N from interface 2, the N face, (000-1), of GaN against Al₀.₅Ga₀.₅N (at Ga250, which was bonded to four N)", "note": "In HSE06's charge +4, +3 and +2 a neighbouring N has moved into the vacant site and left its own, which makes another defect. So a level between such a charge and another joins two different defects. In charge +4 and +3 the atoms ended in different forms in HSE06 and r²SCAN, so part of their difference is one of structure. A cell of twice the area moves HSE06's energy of charge +4 by +0.17 eV, so the values aren't converged to better than that.", "HSE06": 6.52, "HISS": 5.58, "r²SCAN": 8.93}, {"member": "3.5 Å into the Al₀.₅Ga₀.₅N from interface 2, the N face, (000-1), of GaN against Al₀.₅Ga₀.₅N (at Ga285, which was bonded to four N)", "note": "In HSE06's charge +4, +3 and +2 a neighbouring N has moved into the vacant site and left its own, which makes another defect. So a level between such a charge and another joins two different defects.", "HSE06": 6.37, "HISS": 5.45, "r²SCAN": 8.76}, {"member": "1.0 Å into the Al₀.₅Ga₀.₅N from interface 2, the N face, (000-1), of GaN against Al₀.₅Ga₀.₅N (at Ga314, which was bonded to four N)", "note": "In HSE06's charge +4, +3 and +2 a neighbouring N has moved into the vacant site and left its own, which makes another defect. So a level between such a charge and another joins two different defects. In charge +3 and +2 the atoms ended in different forms in HSE06 and r²SCAN, so part of their difference is one of structure.", "HSE06": 6.04, "HISS": 5.16, "r²SCAN": 8.41}, {"member": "1.6 Å into the GaN from interface 2, the N face, (000-1), of GaN against Al₀.₅Ga₀.₅N (at Ga25, which was bonded to four N)", "note": "In HSE06's charge +4, +3 and +2 a neighbouring N has moved into the vacant site and left its own, which makes another defect. So a level between such a charge and another joins two different defects. A cell of twice the area moves HSE06's energy of charge +3 by +0.16 eV, so the values aren't converged to better than that.", "HSE06": 5.34, "HISS": 4.51, "r²SCAN": 7.66}, {"member": "4.2 Å into the GaN from interface 2, the N face, (000-1), of GaN against Al₀.₅Ga₀.₅N (at Ga62, which was bonded to four N)", "note": "In HSE06's charge +4, +3 and +2 a neighbouring N has moved into the vacant site and left its own, which makes another defect. So a level between such a charge and another joins two different defects. In charge +4 and +3 the atoms ended in different forms in HSE06 and r²SCAN, so part of their difference is one of structure. ", "HSE06": 5.09, "HISS": 4.46, "r²SCAN": 7.54}, {"member": "6.2 Å into the GaN from interface 1, the Ga face, (0001), of GaN under Al₀.₅Ga₀.₅N (at Ga89, which was bonded to four N)", "note": "In HSE06's charge +4, +3 and +2 a neighbouring N has moved into the vacant site and left its own, which makes another defect. So a level between such a charge and another joins two different defects. In charge +4 and +3 the atoms ended in different forms in HSE06 and r²SCAN, so part of their difference is one of structure. ", "HSE06": 5.07, "HISS": 4.42, "r²SCAN": 7.48}], "agreement": {"margin": 0.05, "all methods": {"on_each_member's_sign": {"agree": 6, "disagree": 0}, "on_each_pair's_order": {"agree": 13, "disagree": 0, "too_close_to_tell": 2}}, "HISS against HSE06": {"on_each_member's_sign": {"agree": 6, "disagree": 0}, "on_each_pair's_order": {"agree": 13, "disagree": 0, "too_close_to_tell": 2}, "mean_difference": -0.808, "mean_absolute_difference_as_percent_of_the_mean_size": 14.1, "mean_absolute_difference_in_changes_between_members_as_percent_of_their_mean_size": 20.4}, "r²SCAN against HSE06": {"on_each_member's_sign": {"agree": 6, "disagree": 0}, "on_each_pair's_order": {"agree": 14, "disagree": 0, "too_close_to_tell": 1}, "mean_difference": 2.39, "mean_absolute_difference_as_percent_of_the_mean_size": 41.7, "mean_absolute_difference_in_changes_between_members_as_percent_of_their_mean_size": 6.7}}}, {"quantity": "the formation energy of charge +3, in eV, with atoms exchanged with their elements and the Fermi level at the valence edge of GaN", "methods_and_checks": ["Plane-wave PAW DFT, with waves that fade out about a cutoff of 510 eV and end at 561, the one k-point (¼, ¼, ¼) and 0.01 eV of Gaussian smearing. The meta-GGA r²SCAN and the screened hybrid HSE06 each relaxed all the atoms, at a fixed lattice. Each cell is a periodic stack of 200 to 350 atoms or so, and a charge's images are corrected for in a model of layered dielectrics. Each charge has the lowest form that a search found near that site with the charge kept at the defect. Where a level lies outside the stack's gap, one of its charges is only metastable, and may lie several eV over a form that gives its carrier to the bands. A layer's band edges are calculated apart, in the same functional on a k-mesh, and lined up by the potential at its inner atoms. They are the bulk material's, and lack a thin layer's confinement, though a monolayer's are those of the lone sheet. A crystal's have r²SCAN's shift from spin–orbit coupling, which nothing else has, and a glass's lie in the tails of its bands. Against 10 measured levels of dangling bonds at Si and SiC under SiO₂, HSE06 was 0.58 eV off on average (28% of the gap). That failed our check, as it did no better between like cases than predicting no change. On Si its +1/0 levels were on average 0.31 eV too low (28%), and its 0/−1 levels 0.13 eV too high (12%). On SiC those of a C adatom over a second-layer C, which may not be the measured centre, were 2.01 eV too high (62%). Against 46 measured levels of main-group defects in bulk crystals, placed in the middle of such stacks' channels, HSE06 gave a value for 43, and was 0.13 eV off on average (7% of the gap). That missed our marks, but beat predicting no change between like cases. Against 24 measured levels of transition metals placed likewise, HSE06 was 0.18 eV off on average (13% of the gap). That passed our check. Against 7 measured valence offsets of heterojunctions, HSE06 was 0.12 eV off on average (23% of their size). That missed our marks, but beat predicting no change between like cases. HSE06's isotropic hyperfine couplings were a median of 22% from 9 measured ones. That missed our marks, but beat predicting no change between like cases."], "members": [{"member": "6.0 Å into the Al₀.₅Ga₀.₅N from interface 2, the N face, (000-1), of GaN against Al₀.₅Ga₀.₅N (at Ga250, which was bonded to four N)", "note": "In HSE06's charge +4, +3 and +2 a neighbouring N has moved into the vacant site and left its own, which makes another defect. So a level between such a charge and another joins two different defects. In charge +4 and +3 the atoms ended in different forms in HSE06 and r²SCAN, so part of their difference is one of structure. A cell of twice the area moves HSE06's energy of charge +4 by +0.17 eV, so the values aren't converged to better than that.", "HSE06": 6.35, "HISS": 5.85, "r²SCAN": 8.25}, {"member": "3.5 Å into the Al₀.₅Ga₀.₅N from interface 2, the N face, (000-1), of GaN against Al₀.₅Ga₀.₅N (at Ga285, which was bonded to four N)", "note": "In HSE06's charge +4, +3 and +2 a neighbouring N has moved into the vacant site and left its own, which makes another defect. So a level between such a charge and another joins two different defects.", "HSE06": 6.24, "HISS": 5.75, "r²SCAN": 8.12}, {"member": "1.0 Å into the Al₀.₅Ga₀.₅N from interface 2, the N face, (000-1), of GaN against Al₀.₅Ga₀.₅N (at Ga314, which was bonded to four N)", "note": "In HSE06's charge +4, +3 and +2 a neighbouring N has moved into the vacant site and left its own, which makes another defect. So a level between such a charge and another joins two different defects. In charge +3 and +2 the atoms ended in different forms in HSE06 and r²SCAN, so part of their difference is one of structure.", "HSE06": 6.0, "HISS": 5.53, "r²SCAN": 7.82}, {"member": "1.6 Å into the GaN from interface 2, the N face, (000-1), of GaN against Al₀.₅Ga₀.₅N (at Ga25, which was bonded to four N)", "note": "In HSE06's charge +4, +3 and +2 a neighbouring N has moved into the vacant site and left its own, which makes another defect. So a level between such a charge and another joins two different defects. A cell of twice the area moves HSE06's energy of charge +3 by +0.16 eV, so the values aren't converged to better than that.", "HSE06": 5.37, "HISS": 4.95, "r²SCAN": 7.18}, {"member": "4.2 Å into the GaN from interface 2, the N face, (000-1), of GaN against Al₀.₅Ga₀.₅N (at Ga62, which was bonded to four N)", "note": "In HSE06's charge +4, +3 and +2 a neighbouring N has moved into the vacant site and left its own, which makes another defect. So a level between such a charge and another joins two different defects. In charge +4 and +3 the atoms ended in different forms in HSE06 and r²SCAN, so part of their difference is one of structure. ", "HSE06": 5.27, "HISS": 4.99, "r²SCAN": 7.13}, {"member": "6.2 Å into the GaN from interface 1, the Ga face, (0001), of GaN under Al₀.₅Ga₀.₅N (at Ga89, which was bonded to four N)", "note": "In HSE06's charge +4, +3 and +2 a neighbouring N has moved into the vacant site and left its own, which makes another defect. So a level between such a charge and another joins two different defects. In charge +4 and +3 the atoms ended in different forms in HSE06 and r²SCAN, so part of their difference is one of structure. ", "HSE06": 5.25, "HISS": 4.96, "r²SCAN": 7.07}], "agreement": {"margin": 0.05, "all methods": {"on_each_member's_sign": {"agree": 6, "disagree": 0}, "on_each_pair's_order": {"agree": 12, "disagree": 0, "too_close_to_tell": 3}}, "HISS against HSE06": {"on_each_member's_sign": {"agree": 6, "disagree": 0}, "on_each_pair's_order": {"agree": 12, "disagree": 0, "too_close_to_tell": 3}, "mean_difference": -0.408, "mean_absolute_difference_as_percent_of_the_mean_size": 7.1, "mean_absolute_difference_in_changes_between_members_as_percent_of_their_mean_size": 19.4}, "r²SCAN against HSE06": {"on_each_member's_sign": {"agree": 6, "disagree": 0}, "on_each_pair's_order": {"agree": 13, "disagree": 0, "too_close_to_tell": 2}, "mean_difference": 1.85, "mean_absolute_difference_as_percent_of_the_mean_size": 32.2, "mean_absolute_difference_in_changes_between_members_as_percent_of_their_mean_size": 7.4}}}, {"quantity": "the formation energy of charge +2, in eV, with atoms exchanged with their elements and the Fermi level at the valence edge of GaN", "methods_and_checks": ["Plane-wave PAW DFT, with waves that fade out about a cutoff of 510 eV and end at 561, the one k-point (¼, ¼, ¼) and 0.01 eV of Gaussian smearing. The meta-GGA r²SCAN and the screened hybrid HSE06 each relaxed all the atoms, at a fixed lattice. Each cell is a periodic stack of 200 to 350 atoms or so, and a charge's images are corrected for in a model of layered dielectrics. Each charge has the lowest form that a search found near that site with the charge kept at the defect. Where a level lies outside the stack's gap, one of its charges is only metastable, and may lie several eV over a form that gives its carrier to the bands. A layer's band edges are calculated apart, in the same functional on a k-mesh, and lined up by the potential at its inner atoms. They are the bulk material's, and lack a thin layer's confinement, though a monolayer's are those of the lone sheet. A crystal's have r²SCAN's shift from spin–orbit coupling, which nothing else has, and a glass's lie in the tails of its bands. Against 10 measured levels of dangling bonds at Si and SiC under SiO₂, HSE06 was 0.58 eV off on average (28% of the gap). That failed our check, as it did no better between like cases than predicting no change. On Si its +1/0 levels were on average 0.31 eV too low (28%), and its 0/−1 levels 0.13 eV too high (12%). On SiC those of a C adatom over a second-layer C, which may not be the measured centre, were 2.01 eV too high (62%). Against 46 measured levels of main-group defects in bulk crystals, placed in the middle of such stacks' channels, HSE06 gave a value for 43, and was 0.13 eV off on average (7% of the gap). That missed our marks, but beat predicting no change between like cases. Against 24 measured levels of transition metals placed likewise, HSE06 was 0.18 eV off on average (13% of the gap). That passed our check. Against 7 measured valence offsets of heterojunctions, HSE06 was 0.12 eV off on average (23% of their size). That missed our marks, but beat predicting no change between like cases. HSE06's isotropic hyperfine couplings were a median of 22% from 9 measured ones. That missed our marks, but beat predicting no change between like cases."], "members": [{"member": "6.0 Å into the Al₀.₅Ga₀.₅N from interface 2, the N face, (000-1), of GaN against Al₀.₅Ga₀.₅N (at Ga250, which was bonded to four N)", "note": "In HSE06's charge +4, +3 and +2 a neighbouring N has moved into the vacant site and left its own, which makes another defect. So a level between such a charge and another joins two different defects. In charge +4 and +3 the atoms ended in different forms in HSE06 and r²SCAN, so part of their difference is one of structure. A cell of twice the area moves HSE06's energy of charge +4 by +0.17 eV, so the values aren't converged to better than that.", "HSE06": 7.19, "HISS": 7.0, "r²SCAN": 8.45}, {"member": "3.5 Å into the Al₀.₅Ga₀.₅N from interface 2, the N face, (000-1), of GaN against Al₀.₅Ga₀.₅N (at Ga285, which was bonded to four N)", "note": "In HSE06's charge +4, +3 and +2 a neighbouring N has moved into the vacant site and left its own, which makes another defect. So a level between such a charge and another joins two different defects.", "HSE06": 7.1, "HISS": 6.93, "r²SCAN": 8.36}, {"member": "1.0 Å into the Al₀.₅Ga₀.₅N from interface 2, the N face, (000-1), of GaN against Al₀.₅Ga₀.₅N (at Ga314, which was bonded to four N)", "note": "In HSE06's charge +4, +3 and +2 a neighbouring N has moved into the vacant site and left its own, which makes another defect. So a level between such a charge and another joins two different defects. In charge +3 and +2 the atoms ended in different forms in HSE06 and r²SCAN, so part of their difference is one of structure.", "HSE06": 6.95, "HISS": 6.78, "r²SCAN": 8.11}, {"member": "1.6 Å into the GaN from interface 2, the N face, (000-1), of GaN against Al₀.₅Ga₀.₅N (at Ga25, which was bonded to four N)", "note": "In HSE06's charge +4, +3 and +2 a neighbouring N has moved into the vacant site and left its own, which makes another defect. So a level between such a charge and another joins two different defects. A cell of twice the area moves HSE06's energy of charge +3 by +0.16 eV, so the values aren't converged to better than that.", "HSE06": 6.4, "HISS": 6.28, "r²SCAN": 7.61}, {"member": "4.2 Å into the GaN from interface 2, the N face, (000-1), of GaN against Al₀.₅Ga₀.₅N (at Ga62, which was bonded to four N)", "note": "In HSE06's charge +4, +3 and +2 a neighbouring N has moved into the vacant site and left its own, which makes another defect. So a level between such a charge and another joins two different defects. In charge +4 and +3 the atoms ended in different forms in HSE06 and r²SCAN, so part of their difference is one of structure. ", "HSE06": 6.21, "HISS": 6.4, "r²SCAN": 7.46}, {"member": "6.2 Å into the GaN from interface 1, the Ga face, (0001), of GaN under Al₀.₅Ga₀.₅N (at Ga89, which was bonded to four N)", "note": "In HSE06's charge +4, +3 and +2 a neighbouring N has moved into the vacant site and left its own, which makes another defect. So a level between such a charge and another joins two different defects. In charge +4 and +3 the atoms ended in different forms in HSE06 and r²SCAN, so part of their difference is one of structure. ", "HSE06": 6.17, "HISS": 6.35, "r²SCAN": 7.42}], "agreement": {"margin": 0.05, "all methods": {"on_each_member's_sign": {"agree": 6, "disagree": 0}, "on_each_pair's_order": {"agree": 12, "disagree": 2, "too_close_to_tell": 1}}, "HISS against HSE06": {"on_each_member's_sign": {"agree": 6, "disagree": 0}, "on_each_pair's_order": {"agree": 12, "disagree": 2, "too_close_to_tell": 1}, "mean_difference": -0.0467, "mean_absolute_difference_as_percent_of_the_mean_size": 2.5, "mean_absolute_difference_in_changes_between_members_as_percent_of_their_mean_size": 36.1}, "r²SCAN against HSE06": {"on_each_member's_sign": {"agree": 6, "disagree": 0}, "on_each_pair's_order": {"agree": 14, "disagree": 0, "too_close_to_tell": 1}, "mean_difference": 1.23, "mean_absolute_difference_as_percent_of_the_mean_size": 18.5, "mean_absolute_difference_in_changes_between_members_as_percent_of_their_mean_size": 7.8}}}, {"quantity": "the formation energy of charge +1, in eV, with atoms exchanged with their elements and the Fermi level at the valence edge of GaN", "methods_and_checks": ["Plane-wave PAW DFT, with waves that fade out about a cutoff of 510 eV and end at 561, the one k-point (¼, ¼, ¼) and 0.01 eV of Gaussian smearing. The meta-GGA r²SCAN and the screened hybrid HSE06 each relaxed all the atoms, at a fixed lattice. Each cell is a periodic stack of 200 to 350 atoms or so, and a charge's images are corrected for in a model of layered dielectrics. Each charge has the lowest form that a search found near that site with the charge kept at the defect. Where a level lies outside the stack's gap, one of its charges is only metastable, and may lie several eV over a form that gives its carrier to the bands. A layer's band edges are calculated apart, in the same functional on a k-mesh, and lined up by the potential at its inner atoms. They are the bulk material's, and lack a thin layer's confinement, though a monolayer's are those of the lone sheet. A crystal's have r²SCAN's shift from spin–orbit coupling, which nothing else has, and a glass's lie in the tails of its bands. Against 10 measured levels of dangling bonds at Si and SiC under SiO₂, HSE06 was 0.58 eV off on average (28% of the gap). That failed our check, as it did no better between like cases than predicting no change. On Si its +1/0 levels were on average 0.31 eV too low (28%), and its 0/−1 levels 0.13 eV too high (12%). On SiC those of a C adatom over a second-layer C, which may not be the measured centre, were 2.01 eV too high (62%). Against 46 measured levels of main-group defects in bulk crystals, placed in the middle of such stacks' channels, HSE06 gave a value for 43, and was 0.13 eV off on average (7% of the gap). That missed our marks, but beat predicting no change between like cases. Against 24 measured levels of transition metals placed likewise, HSE06 was 0.18 eV off on average (13% of the gap). That passed our check. Against 7 measured valence offsets of heterojunctions, HSE06 was 0.12 eV off on average (23% of their size). That missed our marks, but beat predicting no change between like cases. HSE06's isotropic hyperfine couplings were a median of 22% from 9 measured ones. That missed our marks, but beat predicting no change between like cases."], "members": [{"member": "6.0 Å into the Al₀.₅Ga₀.₅N from interface 2, the N face, (000-1), of GaN against Al₀.₅Ga₀.₅N (at Ga250, which was bonded to four N)", "note": "In HSE06's charge +4, +3 and +2 a neighbouring N has moved into the vacant site and left its own, which makes another defect. So a level between such a charge and another joins two different defects. In charge +4 and +3 the atoms ended in different forms in HSE06 and r²SCAN, so part of their difference is one of structure. A cell of twice the area moves HSE06's energy of charge +4 by +0.17 eV, so the values aren't converged to better than that.", "HSE06": 7.35, "HISS": 6.9, "r²SCAN": 7.63}, {"member": "3.5 Å into the Al₀.₅Ga₀.₅N from interface 2, the N face, (000-1), of GaN against Al₀.₅Ga₀.₅N (at Ga285, which was bonded to four N)", "note": "In HSE06's charge +4, +3 and +2 a neighbouring N has moved into the vacant site and left its own, which makes another defect. So a level between such a charge and another joins two different defects.", "HSE06": 7.31, "HISS": 6.85, "r²SCAN": 7.58}, {"member": "1.0 Å into the Al₀.₅Ga₀.₅N from interface 2, the N face, (000-1), of GaN against Al₀.₅Ga₀.₅N (at Ga314, which was bonded to four N)", "note": "In HSE06's charge +4, +3 and +2 a neighbouring N has moved into the vacant site and left its own, which makes another defect. So a level between such a charge and another joins two different defects. In charge +3 and +2 the atoms ended in different forms in HSE06 and r²SCAN, so part of their difference is one of structure.", "HSE06": 7.25, "HISS": 6.8, "r²SCAN": 7.53}, {"member": "1.6 Å into the GaN from interface 2, the N face, (000-1), of GaN against Al₀.₅Ga₀.₅N (at Ga25, which was bonded to four N)", "note": "In HSE06's charge +4, +3 and +2 a neighbouring N has moved into the vacant site and left its own, which makes another defect. So a level between such a charge and another joins two different defects. A cell of twice the area moves HSE06's energy of charge +3 by +0.16 eV, so the values aren't converged to better than that.", "HSE06": 7.2, "HISS": 6.77, "r²SCAN": 7.47}, {"member": "4.2 Å into the GaN from interface 2, the N face, (000-1), of GaN against Al₀.₅Ga₀.₅N (at Ga62, which was bonded to four N)", "note": "In HSE06's charge +4, +3 and +2 a neighbouring N has moved into the vacant site and left its own, which makes another defect. So a level between such a charge and another joins two different defects. In charge +4 and +3 the atoms ended in different forms in HSE06 and r²SCAN, so part of their difference is one of structure. ", "HSE06": 7.14, "HISS": 6.71, "r²SCAN": 7.4}, {"member": "6.2 Å into the GaN from interface 1, the Ga face, (0001), of GaN under Al₀.₅Ga₀.₅N (at Ga89, which was bonded to four N)", "note": "In HSE06's charge +4, +3 and +2 a neighbouring N has moved into the vacant site and left its own, which makes another defect. So a level between such a charge and another joins two different defects. In charge +4 and +3 the atoms ended in different forms in HSE06 and r²SCAN, so part of their difference is one of structure. ", "HSE06": 7.15, "HISS": 6.71, "r²SCAN": 7.4}], "agreement": {"margin": 0.05, "all methods": {"on_each_member's_sign": {"agree": 6, "disagree": 0}, "on_each_pair's_order": {"agree": 10, "disagree": 0, "too_close_to_tell": 5}}, "HISS against HSE06": {"on_each_member's_sign": {"agree": 6, "disagree": 0}, "on_each_pair's_order": {"agree": 10, "disagree": 0, "too_close_to_tell": 5}, "mean_difference": -0.443, "mean_absolute_difference_as_percent_of_the_mean_size": 6.1, "mean_absolute_difference_in_changes_between_members_as_percent_of_their_mean_size": 13.9}, "r²SCAN against HSE06": {"on_each_member's_sign": {"agree": 6, "disagree": 0}, "on_each_pair's_order": {"agree": 10, "disagree": 0, "too_close_to_tell": 5}, "mean_difference": 0.268, "mean_absolute_difference_as_percent_of_the_mean_size": 3.7, "mean_absolute_difference_in_changes_between_members_as_percent_of_their_mean_size": 13.3}}}, {"quantity": "the formation energy of charge 0, in eV, with atoms exchanged with their elements", "methods_and_checks": ["Plane-wave PAW DFT, with waves that fade out about a cutoff of 510 eV and end at 561, the one k-point (¼, ¼, ¼) and 0.01 eV of Gaussian smearing. The meta-GGA r²SCAN and the screened hybrid HSE06 each relaxed all the atoms, at a fixed lattice. Each cell is a periodic stack of 200 to 350 atoms or so, and a charge's images are corrected for in a model of layered dielectrics. Each charge has the lowest form that a search found near that site with the charge kept at the defect. Where a level lies outside the stack's gap, one of its charges is only metastable, and may lie several eV over a form that gives its carrier to the bands. A layer's band edges are calculated apart, in the same functional on a k-mesh, and lined up by the potential at its inner atoms. They are the bulk material's, and lack a thin layer's confinement, though a monolayer's are those of the lone sheet. A crystal's have r²SCAN's shift from spin–orbit coupling, which nothing else has, and a glass's lie in the tails of its bands. Against 10 measured levels of dangling bonds at Si and SiC under SiO₂, HSE06 was 0.58 eV off on average (28% of the gap). That failed our check, as it did no better between like cases than predicting no change. On Si its +1/0 levels were on average 0.31 eV too low (28%), and its 0/−1 levels 0.13 eV too high (12%). On SiC those of a C adatom over a second-layer C, which may not be the measured centre, were 2.01 eV too high (62%). Against 46 measured levels of main-group defects in bulk crystals, placed in the middle of such stacks' channels, HSE06 gave a value for 43, and was 0.13 eV off on average (7% of the gap). That missed our marks, but beat predicting no change between like cases. Against 24 measured levels of transition metals placed likewise, HSE06 was 0.18 eV off on average (13% of the gap). That passed our check. Against 7 measured valence offsets of heterojunctions, HSE06 was 0.12 eV off on average (23% of their size). That missed our marks, but beat predicting no change between like cases. HSE06's isotropic hyperfine couplings were a median of 22% from 9 measured ones. That missed our marks, but beat predicting no change between like cases."], "members": [{"member": "6.0 Å into the Al₀.₅Ga₀.₅N from interface 2, the N face, (000-1), of GaN against Al₀.₅Ga₀.₅N (at Ga250, which was bonded to four N)", "note": "In HSE06's charge +4, +3 and +2 a neighbouring N has moved into the vacant site and left its own, which makes another defect. So a level between such a charge and another joins two different defects. In charge +4 and +3 the atoms ended in different forms in HSE06 and r²SCAN, so part of their difference is one of structure. A cell of twice the area moves HSE06's energy of charge +4 by +0.17 eV, so the values aren't converged to better than that.", "HSE06": 7.82, "HISS": 8.07, "r²SCAN": 7.42}, {"member": "3.5 Å into the Al₀.₅Ga₀.₅N from interface 2, the N face, (000-1), of GaN against Al₀.₅Ga₀.₅N (at Ga285, which was bonded to four N)", "note": "In HSE06's charge +4, +3 and +2 a neighbouring N has moved into the vacant site and left its own, which makes another defect. So a level between such a charge and another joins two different defects.", "HSE06": 7.83, "HISS": 8.08, "r²SCAN": 7.43}, {"member": "1.0 Å into the Al₀.₅Ga₀.₅N from interface 2, the N face, (000-1), of GaN against Al₀.₅Ga₀.₅N (at Ga314, which was bonded to four N)", "note": "In HSE06's charge +4, +3 and +2 a neighbouring N has moved into the vacant site and left its own, which makes another defect. So a level between such a charge and another joins two different defects. In charge +3 and +2 the atoms ended in different forms in HSE06 and r²SCAN, so part of their difference is one of structure.", "HSE06": 7.86, "HISS": 8.12, "r²SCAN": 7.46}, {"member": "1.6 Å into the GaN from interface 2, the N face, (000-1), of GaN against Al₀.₅Ga₀.₅N (at Ga25, which was bonded to four N)", "note": "In HSE06's charge +4, +3 and +2 a neighbouring N has moved into the vacant site and left its own, which makes another defect. So a level between such a charge and another joins two different defects. A cell of twice the area moves HSE06's energy of charge +3 by +0.16 eV, so the values aren't converged to better than that.", "HSE06": 7.9, "HISS": 8.02, "r²SCAN": 7.5}, {"member": "4.2 Å into the GaN from interface 2, the N face, (000-1), of GaN against Al₀.₅Ga₀.₅N (at Ga62, which was bonded to four N)", "note": "In HSE06's charge +4, +3 and +2 a neighbouring N has moved into the vacant site and left its own, which makes another defect. So a level between such a charge and another joins two different defects. In charge +4 and +3 the atoms ended in different forms in HSE06 and r²SCAN, so part of their difference is one of structure. ", "HSE06": 7.84, "HISS": 7.96, "r²SCAN": 7.45}, {"member": "6.2 Å into the GaN from interface 1, the Ga face, (0001), of GaN under Al₀.₅Ga₀.₅N (at Ga89, which was bonded to four N)", "note": "In HSE06's charge +4, +3 and +2 a neighbouring N has moved into the vacant site and left its own, which makes another defect. So a level between such a charge and another joins two different defects. In charge +4 and +3 the atoms ended in different forms in HSE06 and r²SCAN, so part of their difference is one of structure. ", "HSE06": 7.85, "HISS": 7.98, "r²SCAN": 7.45}], "agreement": {"margin": 0.05, "all methods": {"on_each_member's_sign": {"agree": 6, "disagree": 0}, "on_each_pair's_order": {"agree": 0, "disagree": 1, "too_close_to_tell": 14}}, "HISS against HSE06": {"on_each_member's_sign": {"agree": 6, "disagree": 0}, "on_each_pair's_order": {"agree": 1, "disagree": 1, "too_close_to_tell": 13}, "mean_difference": 0.188, "mean_absolute_difference_as_percent_of_the_mean_size": 2.4, "mean_absolute_difference_in_changes_between_members_as_percent_of_their_mean_size": null}, "r²SCAN against HSE06": {"on_each_member's_sign": {"agree": 6, "disagree": 0}, "on_each_pair's_order": {"agree": 2, "disagree": 0, "too_close_to_tell": 13}, "mean_difference": -0.398, "mean_absolute_difference_as_percent_of_the_mean_size": 5.1, "mean_absolute_difference_in_changes_between_members_as_percent_of_their_mean_size": null}}}, {"quantity": "the formation energy of charge −1, in eV, with atoms exchanged with their elements and the Fermi level at the valence edge of GaN", "methods_and_checks": ["Plane-wave PAW DFT, with waves that fade out about a cutoff of 510 eV and end at 561, the one k-point (¼, ¼, ¼) and 0.01 eV of Gaussian smearing. The meta-GGA r²SCAN and the screened hybrid HSE06 each relaxed all the atoms, at a fixed lattice. Each cell is a periodic stack of 200 to 350 atoms or so, and a charge's images are corrected for in a model of layered dielectrics. Each charge has the lowest form that a search found near that site with the charge kept at the defect. Where a level lies outside the stack's gap, one of its charges is only metastable, and may lie several eV over a form that gives its carrier to the bands. A layer's band edges are calculated apart, in the same functional on a k-mesh, and lined up by the potential at its inner atoms. They are the bulk material's, and lack a thin layer's confinement, though a monolayer's are those of the lone sheet. A crystal's have r²SCAN's shift from spin–orbit coupling, which nothing else has, and a glass's lie in the tails of its bands. Against 10 measured levels of dangling bonds at Si and SiC under SiO₂, HSE06 was 0.58 eV off on average (28% of the gap). That failed our check, as it did no better between like cases than predicting no change. On Si its +1/0 levels were on average 0.31 eV too low (28%), and its 0/−1 levels 0.13 eV too high (12%). On SiC those of a C adatom over a second-layer C, which may not be the measured centre, were 2.01 eV too high (62%). Against 46 measured levels of main-group defects in bulk crystals, placed in the middle of such stacks' channels, HSE06 gave a value for 43, and was 0.13 eV off on average (7% of the gap). That missed our marks, but beat predicting no change between like cases. Against 24 measured levels of transition metals placed likewise, HSE06 was 0.18 eV off on average (13% of the gap). That passed our check. Against 7 measured valence offsets of heterojunctions, HSE06 was 0.12 eV off on average (23% of their size). That missed our marks, but beat predicting no change between like cases. HSE06's isotropic hyperfine couplings were a median of 22% from 9 measured ones. That missed our marks, but beat predicting no change between like cases."], "members": [{"member": "6.0 Å into the Al₀.₅Ga₀.₅N from interface 2, the N face, (000-1), of GaN against Al₀.₅Ga₀.₅N (at Ga250, which was bonded to four N)", "note": "In HSE06's charge +4, +3 and +2 a neighbouring N has moved into the vacant site and left its own, which makes another defect. So a level between such a charge and another joins two different defects. In charge +4 and +3 the atoms ended in different forms in HSE06 and r²SCAN, so part of their difference is one of structure. A cell of twice the area moves HSE06's energy of charge +4 by +0.17 eV, so the values aren't converged to better than that.", "HSE06": 9.0, "HISS": 9.53, "r²SCAN": 8.13}, {"member": "3.5 Å into the Al₀.₅Ga₀.₅N from interface 2, the N face, (000-1), of GaN against Al₀.₅Ga₀.₅N (at Ga285, which was bonded to four N)", "note": "In HSE06's charge +4, +3 and +2 a neighbouring N has moved into the vacant site and left its own, which makes another defect. So a level between such a charge and another joins two different defects.", "HSE06": 9.06, "HISS": 9.58, "r²SCAN": 8.19}, {"member": "1.0 Å into the Al₀.₅Ga₀.₅N from interface 2, the N face, (000-1), of GaN against Al₀.₅Ga₀.₅N (at Ga314, which was bonded to four N)", "note": "In HSE06's charge +4, +3 and +2 a neighbouring N has moved into the vacant site and left its own, which makes another defect. So a level between such a charge and another joins two different defects. In charge +3 and +2 the atoms ended in different forms in HSE06 and r²SCAN, so part of their difference is one of structure.", "HSE06": 9.14, "HISS": 9.65, "r²SCAN": 8.28}, {"member": "1.6 Å into the GaN from interface 2, the N face, (000-1), of GaN against Al₀.₅Ga₀.₅N (at Ga25, which was bonded to four N)", "note": "In HSE06's charge +4, +3 and +2 a neighbouring N has moved into the vacant site and left its own, which makes another defect. So a level between such a charge and another joins two different defects. A cell of twice the area moves HSE06's energy of charge +3 by +0.16 eV, so the values aren't converged to better than that.", "HSE06": 9.24, "HISS": 9.75, "r²SCAN": 8.4}, {"member": "4.2 Å into the GaN from interface 2, the N face, (000-1), of GaN against Al₀.₅Ga₀.₅N (at Ga62, which was bonded to four N)", "note": "In HSE06's charge +4, +3 and +2 a neighbouring N has moved into the vacant site and left its own, which makes another defect. So a level between such a charge and another joins two different defects. In charge +4 and +3 the atoms ended in different forms in HSE06 and r²SCAN, so part of their difference is one of structure. ", "HSE06": 9.23, "HISS": 9.77, "r²SCAN": 8.38}, {"member": "6.2 Å into the GaN from interface 1, the Ga face, (0001), of GaN under Al₀.₅Ga₀.₅N (at Ga89, which was bonded to four N)", "note": "In HSE06's charge +4, +3 and +2 a neighbouring N has moved into the vacant site and left its own, which makes another defect. So a level between such a charge and another joins two different defects. In charge +4 and +3 the atoms ended in different forms in HSE06 and r²SCAN, so part of their difference is one of structure. ", "HSE06": 9.24, "HISS": 9.78, "r²SCAN": 8.39}], "agreement": {"margin": 0.05, "all methods": {"on_each_member's_sign": {"agree": 6, "disagree": 0}, "on_each_pair's_order": {"agree": 11, "disagree": 0, "too_close_to_tell": 4}}, "HISS against HSE06": {"on_each_member's_sign": {"agree": 6, "disagree": 0}, "on_each_pair's_order": {"agree": 11, "disagree": 0, "too_close_to_tell": 4}, "mean_difference": 0.525, "mean_absolute_difference_as_percent_of_the_mean_size": 5.7, "mean_absolute_difference_in_changes_between_members_as_percent_of_their_mean_size": 13.7}, "r²SCAN against HSE06": {"on_each_member's_sign": {"agree": 6, "disagree": 0}, "on_each_pair's_order": {"agree": 12, "disagree": 0, "too_close_to_tell": 3}, "mean_difference": -0.857, "mean_absolute_difference_as_percent_of_the_mean_size": 9.4, "mean_absolute_difference_in_changes_between_members_as_percent_of_their_mean_size": 12.0}}}, {"quantity": "the formation energy of charge −2, in eV, with atoms exchanged with their elements and the Fermi level at the valence edge of GaN", "methods_and_checks": ["Plane-wave PAW DFT, with waves that fade out about a cutoff of 510 eV and end at 561, the one k-point (¼, ¼, ¼) and 0.01 eV of Gaussian smearing. The meta-GGA r²SCAN and the screened hybrid HSE06 each relaxed all the atoms, at a fixed lattice. Each cell is a periodic stack of 200 to 350 atoms or so, and a charge's images are corrected for in a model of layered dielectrics. Each charge has the lowest form that a search found near that site with the charge kept at the defect. Where a level lies outside the stack's gap, one of its charges is only metastable, and may lie several eV over a form that gives its carrier to the bands. A layer's band edges are calculated apart, in the same functional on a k-mesh, and lined up by the potential at its inner atoms. They are the bulk material's, and lack a thin layer's confinement, though a monolayer's are those of the lone sheet. A crystal's have r²SCAN's shift from spin–orbit coupling, which nothing else has, and a glass's lie in the tails of its bands. Against 10 measured levels of dangling bonds at Si and SiC under SiO₂, HSE06 was 0.58 eV off on average (28% of the gap). That failed our check, as it did no better between like cases than predicting no change. On Si its +1/0 levels were on average 0.31 eV too low (28%), and its 0/−1 levels 0.13 eV too high (12%). On SiC those of a C adatom over a second-layer C, which may not be the measured centre, were 2.01 eV too high (62%). Against 46 measured levels of main-group defects in bulk crystals, placed in the middle of such stacks' channels, HSE06 gave a value for 43, and was 0.13 eV off on average (7% of the gap). That missed our marks, but beat predicting no change between like cases. Against 24 measured levels of transition metals placed likewise, HSE06 was 0.18 eV off on average (13% of the gap). That passed our check. Against 7 measured valence offsets of heterojunctions, HSE06 was 0.12 eV off on average (23% of their size). That missed our marks, but beat predicting no change between like cases. HSE06's isotropic hyperfine couplings were a median of 22% from 9 measured ones. That missed our marks, but beat predicting no change between like cases."], "members": [{"member": "6.0 Å into the Al₀.₅Ga₀.₅N from interface 2, the N face, (000-1), of GaN against Al₀.₅Ga₀.₅N (at Ga250, which was bonded to four N)", "note": "In HSE06's charge +4, +3 and +2 a neighbouring N has moved into the vacant site and left its own, which makes another defect. So a level between such a charge and another joins two different defects. In charge +4 and +3 the atoms ended in different forms in HSE06 and r²SCAN, so part of their difference is one of structure. A cell of twice the area moves HSE06's energy of charge +4 by +0.17 eV, so the values aren't converged to better than that.", "HSE06": 10.58, "HISS": 11.52, "r²SCAN": 9.26}, {"member": "3.5 Å into the Al₀.₅Ga₀.₅N from interface 2, the N face, (000-1), of GaN against Al₀.₅Ga₀.₅N (at Ga285, which was bonded to four N)", "note": "In HSE06's charge +4, +3 and +2 a neighbouring N has moved into the vacant site and left its own, which makes another defect. So a level between such a charge and another joins two different defects.", "HSE06": 10.72, "HISS": 11.65, "r²SCAN": 9.39}, {"member": "1.0 Å into the Al₀.₅Ga₀.₅N from interface 2, the N face, (000-1), of GaN against Al₀.₅Ga₀.₅N (at Ga314, which was bonded to four N)", "note": "In HSE06's charge +4, +3 and +2 a neighbouring N has moved into the vacant site and left its own, which makes another defect. So a level between such a charge and another joins two different defects. In charge +3 and +2 the atoms ended in different forms in HSE06 and r²SCAN, so part of their difference is one of structure.", "HSE06": 10.87, "HISS": 11.8, "r²SCAN": 9.55}, {"member": "1.6 Å into the GaN from interface 2, the N face, (000-1), of GaN against Al₀.₅Ga₀.₅N (at Ga25, which was bonded to four N)", "note": "In HSE06's charge +4, +3 and +2 a neighbouring N has moved into the vacant site and left its own, which makes another defect. So a level between such a charge and another joins two different defects. A cell of twice the area moves HSE06's energy of charge +3 by +0.16 eV, so the values aren't converged to better than that.", "HSE06": 11.01, "HISS": 11.95, "r²SCAN": 9.69}, {"member": "4.2 Å into the GaN from interface 2, the N face, (000-1), of GaN against Al₀.₅Ga₀.₅N (at Ga62, which was bonded to four N)", "note": "In HSE06's charge +4, +3 and +2 a neighbouring N has moved into the vacant site and left its own, which makes another defect. So a level between such a charge and another joins two different defects. In charge +4 and +3 the atoms ended in different forms in HSE06 and r²SCAN, so part of their difference is one of structure. ", "HSE06": 11.06, "HISS": 12.04, "r²SCAN": 9.73}, {"member": "6.2 Å into the GaN from interface 1, the Ga face, (0001), of GaN under Al₀.₅Ga₀.₅N (at Ga89, which was bonded to four N)", "note": "In HSE06's charge +4, +3 and +2 a neighbouring N has moved into the vacant site and left its own, which makes another defect. So a level between such a charge and another joins two different defects. In charge +4 and +3 the atoms ended in different forms in HSE06 and r²SCAN, so part of their difference is one of structure. ", "HSE06": 11.06, "HISS": 12.06, "r²SCAN": 9.73}], "agreement": {"margin": 0.05, "all methods": {"on_each_member's_sign": {"agree": 6, "disagree": 0}, "on_each_pair's_order": {"agree": 12, "disagree": 0, "too_close_to_tell": 3}}, "HISS against HSE06": {"on_each_member's_sign": {"agree": 6, "disagree": 0}, "on_each_pair's_order": {"agree": 12, "disagree": 0, "too_close_to_tell": 3}, "mean_difference": 0.953, "mean_absolute_difference_as_percent_of_the_mean_size": 8.8, "mean_absolute_difference_in_changes_between_members_as_percent_of_their_mean_size": 14.0}, "r²SCAN against HSE06": {"on_each_member's_sign": {"agree": 6, "disagree": 0}, "on_each_pair's_order": {"agree": 12, "disagree": 0, "too_close_to_tell": 3}, "mean_difference": -1.32, "mean_absolute_difference_as_percent_of_the_mean_size": 12.2, "mean_absolute_difference_in_changes_between_members_as_percent_of_their_mean_size": 2.5}}}, {"quantity": "the formation energy of charge −3, in eV, with atoms exchanged with their elements and the Fermi level at the valence edge of GaN", "methods_and_checks": ["Plane-wave PAW DFT, with waves that fade out about a cutoff of 510 eV and end at 561, the one k-point (¼, ¼, ¼) and 0.01 eV of Gaussian smearing. The meta-GGA r²SCAN and the screened hybrid HSE06 each relaxed all the atoms, at a fixed lattice. Each cell is a periodic stack of 200 to 350 atoms or so, and a charge's images are corrected for in a model of layered dielectrics. Each charge has the lowest form that a search found near that site with the charge kept at the defect. Where a level lies outside the stack's gap, one of its charges is only metastable, and may lie several eV over a form that gives its carrier to the bands. A layer's band edges are calculated apart, in the same functional on a k-mesh, and lined up by the potential at its inner atoms. They are the bulk material's, and lack a thin layer's confinement, though a monolayer's are those of the lone sheet. A crystal's have r²SCAN's shift from spin–orbit coupling, which nothing else has, and a glass's lie in the tails of its bands. Against 10 measured levels of dangling bonds at Si and SiC under SiO₂, HSE06 was 0.58 eV off on average (28% of the gap). That failed our check, as it did no better between like cases than predicting no change. On Si its +1/0 levels were on average 0.31 eV too low (28%), and its 0/−1 levels 0.13 eV too high (12%). On SiC those of a C adatom over a second-layer C, which may not be the measured centre, were 2.01 eV too high (62%). Against 46 measured levels of main-group defects in bulk crystals, placed in the middle of such stacks' channels, HSE06 gave a value for 43, and was 0.13 eV off on average (7% of the gap). That missed our marks, but beat predicting no change between like cases. Against 24 measured levels of transition metals placed likewise, HSE06 was 0.18 eV off on average (13% of the gap). That passed our check. Against 7 measured valence offsets of heterojunctions, HSE06 was 0.12 eV off on average (23% of their size). That missed our marks, but beat predicting no change between like cases. HSE06's isotropic hyperfine couplings were a median of 22% from 9 measured ones. That missed our marks, but beat predicting no change between like cases."], "members": [{"member": "6.0 Å into the Al₀.₅Ga₀.₅N from interface 2, the N face, (000-1), of GaN against Al₀.₅Ga₀.₅N (at Ga250, which was bonded to four N)", "note": "In HSE06's charge +4, +3 and +2 a neighbouring N has moved into the vacant site and left its own, which makes another defect. So a level between such a charge and another joins two different defects. In charge +4 and +3 the atoms ended in different forms in HSE06 and r²SCAN, so part of their difference is one of structure. A cell of twice the area moves HSE06's energy of charge +4 by +0.17 eV, so the values aren't converged to better than that.", "HSE06": 12.53, "HISS": 13.95, "r²SCAN": 10.73}, {"member": "3.5 Å into the Al₀.₅Ga₀.₅N from interface 2, the N face, (000-1), of GaN against Al₀.₅Ga₀.₅N (at Ga285, which was bonded to four N)", "note": "In HSE06's charge +4, +3 and +2 a neighbouring N has moved into the vacant site and left its own, which makes another defect. So a level between such a charge and another joins two different defects.", "HSE06": 12.74, "HISS": 14.14, "r²SCAN": 10.93}, {"member": "1.0 Å into the Al₀.₅Ga₀.₅N from interface 2, the N face, (000-1), of GaN against Al₀.₅Ga₀.₅N (at Ga314, which was bonded to four N)", "note": "In HSE06's charge +4, +3 and +2 a neighbouring N has moved into the vacant site and left its own, which makes another defect. So a level between such a charge and another joins two different defects. In charge +3 and +2 the atoms ended in different forms in HSE06 and r²SCAN, so part of their difference is one of structure.", "HSE06": 12.95, "HISS": 14.33, "r²SCAN": 11.15}, {"member": "1.6 Å into the GaN from interface 2, the N face, (000-1), of GaN against Al₀.₅Ga₀.₅N (at Ga25, which was bonded to four N)", "note": "In HSE06's charge +4, +3 and +2 a neighbouring N has moved into the vacant site and left its own, which makes another defect. So a level between such a charge and another joins two different defects. A cell of twice the area moves HSE06's energy of charge +3 by +0.16 eV, so the values aren't converged to better than that.", "HSE06": 13.24, "HISS": 14.65, "r²SCAN": 11.44}, {"member": "4.2 Å into the GaN from interface 2, the N face, (000-1), of GaN against Al₀.₅Ga₀.₅N (at Ga62, which was bonded to four N)", "note": "In HSE06's charge +4, +3 and +2 a neighbouring N has moved into the vacant site and left its own, which makes another defect. So a level between such a charge and another joins two different defects. In charge +4 and +3 the atoms ended in different forms in HSE06 and r²SCAN, so part of their difference is one of structure. ", "HSE06": 13.3, "HISS": 14.74, "r²SCAN": 11.5}, {"member": "6.2 Å into the GaN from interface 1, the Ga face, (0001), of GaN under Al₀.₅Ga₀.₅N (at Ga89, which was bonded to four N)", "note": "In HSE06's charge +4, +3 and +2 a neighbouring N has moved into the vacant site and left its own, which makes another defect. So a level between such a charge and another joins two different defects. In charge +4 and +3 the atoms ended in different forms in HSE06 and r²SCAN, so part of their difference is one of structure. ", "HSE06": 13.29, "HISS": 14.76, "r²SCAN": 11.49}], "agreement": {"margin": 0.05, "all methods": {"on_each_member's_sign": {"agree": 6, "disagree": 0}, "on_each_pair's_order": {"agree": 13, "disagree": 0, "too_close_to_tell": 2}}, "HISS against HSE06": {"on_each_member's_sign": {"agree": 6, "disagree": 0}, "on_each_pair's_order": {"agree": 13, "disagree": 0, "too_close_to_tell": 2}, "mean_difference": 1.42, "mean_absolute_difference_as_percent_of_the_mean_size": 10.9, "mean_absolute_difference_in_changes_between_members_as_percent_of_their_mean_size": 10.0}, "r²SCAN against HSE06": {"on_each_member's_sign": {"agree": 6, "disagree": 0}, "on_each_pair's_order": {"agree": 13, "disagree": 0, "too_close_to_tell": 2}, "mean_difference": -1.8, "mean_absolute_difference_as_percent_of_the_mean_size": 13.9, "mean_absolute_difference_in_changes_between_members_as_percent_of_their_mean_size": 0.9}}}]}